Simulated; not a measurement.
{"material": "Sb in Ag at 600 K", "family": "solutes at the grain boundaries of a chip's metals", "design": {"metal": "Ag", "solute": "Sb", "kelvin": 600}, "subject": "A solute's segregation to high-angle grain boundaries of a metal", "method": "The DFT code: r²SCAN with PAW at 420 eV and Gaussian smearing of 0.2 eV, extrapolated to none, with spin where the host is Ni, and a starting spin on solutes that may keep one. One solute lies in a cube of 108 atoms, or at one of three high-angle boundaries in a periodic bicrystal of 88 to 100. The learned potential PET-OMat (or PET-MAD, for O and F in Ni) picks up to four sites at each, and DFT relaxes them. The boundaries' widths, the harmonic vibrations and the thermal expansion come from such a potential. White and Coghlan's isotherm combines the sites. Each energy is corrected, from DFT's stress, for the strain that the cell would release if the grain could swell or the boundary widen. The boundary's stiffness is the potential's.", "check_against_measurements": {"summary": "Fourteen pairs, eleven in Cu or Ni and one each in Al, Pt and Nb, were compared with tracer diffusion, Auger spectra, microanalysis and boundary energies (among them Divinski and co-workers' on Ag, Bi, Ge and Ni in Cu), whose methods can differ by 0.3 eV, and by 0.9 for Fe in Cu. The change between two solutes, which was tested only in Cu and Ni, was 0.28 eV off, against 0.46 for predicting no change (in Cu alone, 0.27 against 0.34), with 17 of 18 large changes in the right direction, and our values were on average 0.2 eV too strong, and up to 0.5, or 0.7 for Co in Nb, a metal that isn't offered because one of our boundaries in it is unsound. The measured values were about 0.6 of ours, so the error grows with the strength, and none stronger than −1.1 eV was checked outside Fe. In Fe, which isn't offered, ten pairs did worse than predicting no change (0.55 against 0.35). Six more pairs, whose measurements are probably only bounds, came out 0.2 to 0.7 eV stronger than those, and nothing checks a solute in Ag, the deepest site or the added volume. The clean boundaries' energies, which the reports print, failed a check against hot metals (0.92 J/m² in Cu, against 0.63).", "properties": {"free energy of segregation to the boundaries": {"bar": "missed, with an error in a change of 0.28 eV on the fourteen pairs that we picked after seeing the measurements and before calculating, which is just at the bar and beats the 0.46 of predicting no change, and of 0.47 eV, with 12 of 18 large changes in the right direction, under the rules as first written, where predicting no change gives 0.39", "least_change_taken_as_resolved": "0.55 eV"}}, "failed": {"a clean boundary's energy": "an error in a change of 0.60 in the logarithm, against a bar of 0.30 and 0.50 for predicting no change"}}, "limits": "Three ordered boundaries stand for a polycrystal's. The sites fill independently, so solutes neither attract nor repel one another, beyond their own images 7 to 10 Å away. Whether the solute would dissolve or precipitate isn't tested. A site is set aside if the boundary rebuilds around it and stays so without the solute. In the small cell one grain can slide about 1 Å towards a solute. Such sites are kept, and their number is rough. A solute with no preference comes out near −0.05 eV, since the sites that are counted can make several monolayers. A solute with spin starts from one state in each cell, and no lower one is sought. In test cells of non-magnetic metals, of which only Cu's had a grain boundary, other starts lowered none by more than 0.13 eV, except Co in Au (0.7 eV).", "values": [{"property": "volume that one dissolved atom adds", "value": 8.054, "unit": "Å³"}, {"property": "free energy of segregation to the boundaries", "value": -0.197, "unit": "eV"}, {"property": "segregation energy at the deepest site that was calculated", "value": -0.431, "unit": "eV"}], "free_energy_of_segregation_eV_by_kelvin": {"400": -0.256, "500": -0.226, "600": -0.197, "700": -0.171, "800": -0.148, "900": -0.129}, "report": "Ag is fcc here, with a = 4.105 Å and a bulk modulus of 102 GPa.\nIn the grain, Sb (in place of one Ag, 12 neighbours at 2.95 Å and the next at 4.13) changes the volume by +8.05 Å³, or +47% of one Ag atom's. The learned potential PET-OMat relaxed that cell, and r²SCAN's forces on it were too small to ask for a further step.\nThe energy to move one Sb from the grain to each site, without vibrations, so that a negative one attracts it. The learned potential PET-OMat picked and first relaxed these sites, and r²SCAN in the DFT code relaxed them further wherever its forces asked for that. A site's number names a place in that clean boundary, and is the same for every solute in this metal. Its count can take in other sites that are nearly alike.\n  Σ5(210) tilt, clean 0.58 J/m² at 0 K:\n    -0.43 eV, counted as 10.6 sites/nm² (in place of one Ag, 0.1 Å from site 1, with like sites only 2.62 Å apart, 10 neighbours at 2.65–3.23 Å and the next at 3.97)\n    -0.38 eV, counted as 5.3 sites/nm² (in place of one Ag, 0.0 Å from site 3, 12 neighbours at 3.05–3.17 Å and the next at 4.10)\n    -0.21 eV, counted as 10.6 sites/nm² (in place of one Ag, 0.2 Å from site 2, 11 neighbours at 2.86–3.18 Å and the next at 3.71)\n    +0.05 eV, counted as 5.3 sites/nm² (interstitial, 10 neighbours at 2.66–3.14 Å and the next at 3.77)\n  Σ9(221) tilt, clean 0.45 J/m² at 0 K:\n    -0.11 eV, counted as 7.9 sites/nm² (in place of one Ag, 0.0 Å from site 1, with like sites only 2.90 Å apart, 10 neighbours at 2.78–2.95 Å and the next at 4.01)\n    -0.09 eV, counted as 7.9 sites/nm² (in place of one Ag, 0.1 Å from site 4, with like sites only 2.90 Å apart, 11 neighbours at 2.88–3.04 Å and the next at 3.54)\n    -0.07 eV, counted as 7.9 sites/nm² (in place of one Ag, 0.0 Å from site 2, with like sites only 2.90 Å apart, 10 neighbours at 2.75–3.02 Å and the next at 3.63)\n  Σ5(100) twist, clean 0.47 J/m² at 0 K:\n    -0.36 eV, counted as 4.7 sites/nm² (in place of one Ag, 0.0 Å from site 2, 12 neighbours at 3.02–3.11 Å and the next at 4.06)\n    -0.32 eV, counted as 19.0 sites/nm² (in place of one Ag, 0.1 Å from site 1, with like sites only 2.71 Å apart, 10 neighbours at 2.73–3.15 Å and the next at 3.69)\n    -0.01 eV, counted as 19.0 sites/nm² (in place of one Ag, 0.1 Å from site 3, with like sites only 2.85 Å apart, 12 neighbours at 2.88–3.07 Å and the next at 4.00)\n    +0.16 eV, counted as 4.7 sites/nm² (interstitial, with the grains slid, 9 neighbours at 2.67–2.98 Å and the next at 3.47)\nTo the three boundaries together, at 600 K and a quarter of a monolayer, the free energy of segregation is -0.20 eV. It would be -0.37 without the vibrations and thermal expansion, which are the learned potential's, on the structures that it relaxed.", "cells": [{"cell": "clean grain", "dft_version": "0.2.0", "k_mesh": [6, 6, 6], "energy_eV": -821225.5032094361, "stress_GPa": [[0.0319, -0.0, 0.0], [-0.0, 0.0319, -0.0], [0.0, -0.0, 0.0319]], "total_site_moment_bohr_magnetons": 0.0, "start_made_by": "the ideal lattice", "start_angstrom": {"symbols": ["Ag", "Ag", "Ag", "Ag", "Ag", "Ag", "Ag", "Ag", "Ag", "Ag", "Ag", "Ag", "Ag", "Ag", "Ag", "Ag", "Ag", "Ag", "Ag", "Ag", "Ag", "Ag", "Ag", "Ag", "Ag", "Ag", "Ag", "Ag", "Ag", "Ag", "Ag", "Ag", "Ag", "Ag", "Ag", "Ag", "Ag", "Ag", "Ag", "Ag", "Ag", "Ag", "Ag", "Ag", "Ag", "Ag", "Ag", "Ag", "Ag", "Ag", "Ag", "Ag", "Ag", "Ag", "Ag", "Ag", "Ag", "Ag", "Ag", "Ag", "Ag", "Ag", "Ag", "Ag", "Ag", "Ag", "Ag", "Ag", "Ag", "Ag", "Ag", "Ag", "Ag", "Ag", "Ag", "Ag", "Ag", "Ag", "Ag", "Ag", "Ag", "Ag", "Ag", "Ag", "Ag", "Ag", "Ag", "Ag", "Ag", "Ag", "Ag", "Ag", "Ag", "Ag", "Ag", "Ag", "Ag", "Ag", "Ag", "Ag", "Ag", "Ag", "Ag", "Ag", "Ag", "Ag", "Ag", "Ag"], "cell": [[12.3144, 0.0, 0.0], [0.0, 12.3144, 0.0], [0.0, 0.0, 12.3144]], "positions": [[0.0, 0.0, 0.0], [0.0, 2.0524, 2.0524], [2.0524, 0.0, 2.0524], [2.0524, 2.0524, 0.0], [0.0, 0.0, 4.1048], [0.0, 2.0524, 6.1572], [2.0524, 0.0, 6.1572], [2.0524, 2.0524, 4.1048], [0.0, 0.0, 8.2096], [0.0, 2.0524, 10.262], [2.0524, 0.0, 10.262], [2.0524, 2.0524, 8.2096], [0.0, 4.1048, 0.0], [0.0, 6.1572, 2.0524], [2.0524, 4.1048, 2.0524], [2.0524, 6.1572, 0.0], [0.0, 4.1048, 4.1048], [0.0, 6.1572, 6.1572], [2.0524, 4.1048, 6.1572], [2.0524, 6.1572, 4.1048], [0.0, 4.1048, 8.2096], [0.0, 6.1572, 10.262], [2.0524, 4.1048, 10.262], [2.0524, 6.1572, 8.2096], [0.0, 8.2096, 0.0], [0.0, 10.262, 2.0524], [2.0524, 8.2096, 2.0524], [2.0524, 10.262, 0.0], [0.0, 8.2096, 4.1048], [0.0, 10.262, 6.1572], [2.0524, 8.2096, 6.1572], [2.0524, 10.262, 4.1048], [0.0, 8.2096, 8.2096], [0.0, 10.262, 10.262], [2.0524, 8.2096, 10.262], [2.0524, 10.262, 8.2096], [4.1048, 0.0, 0.0], [4.1048, 2.0524, 2.0524], [6.1572, 0.0, 2.0524], [6.1572, 2.0524, 0.0], [4.1048, 0.0, 4.1048], [4.1048, 2.0524, 6.1572], [6.1572, 0.0, 6.1572], [6.1572, 2.0524, 4.1048], [4.1048, 0.0, 8.2096], [4.1048, 2.0524, 10.262], [6.1572, 0.0, 10.262], [6.1572, 2.0524, 8.2096], [4.1048, 4.1048, 0.0], [4.1048, 6.1572, 2.0524], [6.1572, 4.1048, 2.0524], [6.1572, 6.1572, 0.0], [4.1048, 4.1048, 4.1048], [4.1048, 6.1572, 6.1572], [6.1572, 4.1048, 6.1572], [6.1572, 6.1572, 4.1048], [4.1048, 4.1048, 8.2096], [4.1048, 6.1572, 10.262], [6.1572, 4.1048, 10.262], [6.1572, 6.1572, 8.2096], [4.1048, 8.2096, 0.0], [4.1048, 10.262, 2.0524], [6.1572, 8.2096, 2.0524], [6.1572, 10.262, 0.0], [4.1048, 8.2096, 4.1048], [4.1048, 10.262, 6.1572], [6.1572, 8.2096, 6.1572], [6.1572, 10.262, 4.1048], [4.1048, 8.2096, 8.2096], [4.1048, 10.262, 10.262], [6.1572, 8.2096, 10.262], [6.1572, 10.262, 8.2096], [8.2096, 0.0, 0.0], [8.2096, 2.0524, 2.0524], [10.262, 0.0, 2.0524], [10.262, 2.0524, 0.0], [8.2096, 0.0, 4.1048], [8.2096, 2.0524, 6.1572], [10.262, 0.0, 6.1572], [10.262, 2.0524, 4.1048], [8.2096, 0.0, 8.2096], [8.2096, 2.0524, 10.262], [10.262, 0.0, 10.262], [10.262, 2.0524, 8.2096], [8.2096, 4.1048, 0.0], [8.2096, 6.1572, 2.0524], [10.262, 4.1048, 2.0524], [10.262, 6.1572, 0.0], [8.2096, 4.1048, 4.1048], [8.2096, 6.1572, 6.1572], [10.262, 4.1048, 6.1572], [10.262, 6.1572, 4.1048], [8.2096, 4.1048, 8.2096], [8.2096, 6.1572, 10.262], [10.262, 4.1048, 10.262], [10.262, 6.1572, 8.2096], [8.2096, 8.2096, 0.0], [8.2096, 10.262, 2.0524], [10.262, 8.2096, 2.0524], [10.262, 10.262, 0.0], [8.2096, 8.2096, 4.1048], [8.2096, 10.262, 6.1572], [10.262, 8.2096, 6.1572], [10.262, 10.262, 4.1048], [8.2096, 8.2096, 8.2096], [8.2096, 10.262, 10.262], [10.262, 8.2096, 10.262], [10.262, 10.262, 8.2096]]}, "relaxed_by_dft_angstrom": {"symbols": ["Ag", "Ag", "Ag", "Ag", "Ag", "Ag", "Ag", "Ag", "Ag", "Ag", "Ag", "Ag", "Ag", "Ag", "Ag", "Ag", "Ag", "Ag", "Ag", "Ag", "Ag", "Ag", "Ag", "Ag", "Ag", "Ag", "Ag", "Ag", "Ag", "Ag", "Ag", "Ag", "Ag", "Ag", "Ag", "Ag", "Ag", "Ag", "Ag", "Ag", "Ag", "Ag", "Ag", "Ag", "Ag", "Ag", "Ag", "Ag", "Ag", "Ag", "Ag", "Ag", "Ag", "Ag", "Ag", "Ag", "Ag", "Ag", "Ag", "Ag", "Ag", "Ag", "Ag", "Ag", "Ag", "Ag", "Ag", "Ag", "Ag", "Ag", "Ag", "Ag", "Ag", "Ag", "Ag", "Ag", "Ag", "Ag", "Ag", "Ag", "Ag", "Ag", "Ag", "Ag", "Ag", "Ag", "Ag", "Ag", "Ag", "Ag", "Ag", "Ag", "Ag", "Ag", "Ag", "Ag", "Ag", "Ag", "Ag", "Ag", "Ag", "Ag", "Ag", "Ag", "Ag", "Ag", "Ag", "Ag"], "cell": [[12.3144, 0.0, 0.0], [0.0, 12.3144, 0.0], [0.0, 0.0, 12.3144]], "positions": [[0.0, 0.0, 0.0], [0.0, 2.0524, 2.0524], [2.0524, 0.0, 2.0524], [2.0524, 2.0524, 0.0], [0.0, 0.0, 4.1048], [0.0, 2.0524, 6.1572], [2.0524, 0.0, 6.1572], [2.0524, 2.0524, 4.1048], [0.0, 0.0, 8.2096], [0.0, 2.0524, 10.262], [2.0524, 0.0, 10.262], [2.0524, 2.0524, 8.2096], [0.0, 4.1048, 0.0], [0.0, 6.1572, 2.0524], [2.0524, 4.1048, 2.0524], [2.0524, 6.1572, 0.0], [0.0, 4.1048, 4.1048], [0.0, 6.1572, 6.1572], [2.0524, 4.1048, 6.1572], [2.0524, 6.1572, 4.1048], [0.0, 4.1048, 8.2096], [0.0, 6.1572, 10.262], [2.0524, 4.1048, 10.262], [2.0524, 6.1572, 8.2096], [0.0, 8.2096, 0.0], [0.0, 10.262, 2.0524], [2.0524, 8.2096, 2.0524], [2.0524, 10.262, 0.0], [0.0, 8.2096, 4.1048], [0.0, 10.262, 6.1572], [2.0524, 8.2096, 6.1572], [2.0524, 10.262, 4.1048], [0.0, 8.2096, 8.2096], [0.0, 10.262, 10.262], [2.0524, 8.2096, 10.262], [2.0524, 10.262, 8.2096], [4.1048, 0.0, 0.0], [4.1048, 2.0524, 2.0524], [6.1572, 0.0, 2.0524], [6.1572, 2.0524, 0.0], [4.1048, 0.0, 4.1048], [4.1048, 2.0524, 6.1572], [6.1572, 0.0, 6.1572], [6.1572, 2.0524, 4.1048], [4.1048, 0.0, 8.2096], [4.1048, 2.0524, 10.262], [6.1572, 0.0, 10.262], [6.1572, 2.0524, 8.2096], [4.1048, 4.1048, 0.0], [4.1048, 6.1572, 2.0524], [6.1572, 4.1048, 2.0524], [6.1572, 6.1572, 0.0], [4.1048, 4.1048, 4.1048], [4.1048, 6.1572, 6.1572], [6.1572, 4.1048, 6.1572], [6.1572, 6.1572, 4.1048], [4.1048, 4.1048, 8.2096], [4.1048, 6.1572, 10.262], [6.1572, 4.1048, 10.262], [6.1572, 6.1572, 8.2096], [4.1048, 8.2096, 0.0], [4.1048, 10.262, 2.0524], [6.1572, 8.2096, 2.0524], [6.1572, 10.262, 0.0], [4.1048, 8.2096, 4.1048], [4.1048, 10.262, 6.1572], [6.1572, 8.2096, 6.1572], [6.1572, 10.262, 4.1048], [4.1048, 8.2096, 8.2096], [4.1048, 10.262, 10.262], [6.1572, 8.2096, 10.262], [6.1572, 10.262, 8.2096], [8.2096, 0.0, 0.0], [8.2096, 2.0524, 2.0524], [10.262, 0.0, 2.0524], [10.262, 2.0524, 0.0], [8.2096, 0.0, 4.1048], [8.2096, 2.0524, 6.1572], [10.262, 0.0, 6.1572], [10.262, 2.0524, 4.1048], [8.2096, 0.0, 8.2096], [8.2096, 2.0524, 10.262], [10.262, 0.0, 10.262], [10.262, 2.0524, 8.2096], [8.2096, 4.1048, 0.0], [8.2096, 6.1572, 2.0524], [10.262, 4.1048, 2.0524], [10.262, 6.1572, 0.0], [8.2096, 4.1048, 4.1048], [8.2096, 6.1572, 6.1572], [10.262, 4.1048, 6.1572], [10.262, 6.1572, 4.1048], [8.2096, 4.1048, 8.2096], [8.2096, 6.1572, 10.262], [10.262, 4.1048, 10.262], [10.262, 6.1572, 8.2096], [8.2096, 8.2096, 0.0], [8.2096, 10.262, 2.0524], [10.262, 8.2096, 2.0524], [10.262, 10.262, 0.0], [8.2096, 8.2096, 4.1048], [8.2096, 10.262, 6.1572], [10.262, 8.2096, 6.1572], [10.262, 10.262, 4.1048], [8.2096, 8.2096, 8.2096], [8.2096, 10.262, 10.262], [10.262, 8.2096, 10.262], [10.262, 10.262, 8.2096]]}}, {"cell": "grain with one Sb", "site": "in place of one Ag, 12 neighbours at 2.95 Å and the next at 4.13", "energy_from_the_grain_eV": 0.0, "k_mesh": [6, 6, 6], "energy_eV": -820120.4581374783, "stress_GPa": [[-0.4089, -0.0, -0.0], [-0.0, -0.4089, -0.0], [-0.0, -0.0, -0.4089]], "total_site_moment_bohr_magnetons": 0.0, "start_made_by": "relaxation in the learned potential PET-OMat", "start_angstrom": {"symbols": ["Sb", "Ag", "Ag", "Ag", "Ag", "Ag", "Ag", "Ag", "Ag", "Ag", "Ag", "Ag", "Ag", "Ag", "Ag", "Ag", "Ag", "Ag", "Ag", "Ag", "Ag", "Ag", "Ag", "Ag", "Ag", "Ag", "Ag", "Ag", "Ag", "Ag", "Ag", "Ag", "Ag", "Ag", "Ag", "Ag", "Ag", "Ag", "Ag", "Ag", "Ag", "Ag", "Ag", "Ag", "Ag", "Ag", "Ag", "Ag", "Ag", "Ag", "Ag", "Ag", "Ag", "Ag", "Ag", "Ag", "Ag", "Ag", "Ag", "Ag", "Ag", "Ag", "Ag", "Ag", "Ag", "Ag", "Ag", "Ag", "Ag", "Ag", "Ag", "Ag", "Ag", "Ag", "Ag", "Ag", "Ag", "Ag", "Ag", "Ag", "Ag", "Ag", "Ag", "Ag", "Ag", "Ag", "Ag", "Ag", "Ag", "Ag", "Ag", "Ag", "Ag", "Ag", "Ag", "Ag", "Ag", "Ag", "Ag", "Ag", "Ag", "Ag", "Ag", "Ag", "Ag", "Ag", "Ag", "Ag"], "cell": [[12.3144, 0.0, 0.0], [0.0, 12.3144, 0.0], [0.0, 0.0, 12.3144]], "positions": [[0.001142, 0.002503, 0.005775], [0.001142, 2.090724, 2.093996], [2.089362, 0.002503, 2.093996], [2.089362, 2.090724, 0.005775], [0.001142, 0.002503, 4.137928], [0.001142, 2.063282, 6.162975], [2.06192, 0.002503, 6.162975], [2.058079, 2.059441, 4.117419], [0.001142, 0.002503, 8.188022], [0.001142, 2.090724, 10.231954], [2.089362, 0.002503, 10.231954], [2.058079, 2.059441, 8.208531], [0.001142, 4.134656, 0.005775], [0.001142, 6.159703, 2.066554], [2.058079, 4.114147, 2.062713], [2.06192, 6.159703, 0.005775], [0.001142, 4.114989, 4.118261], [0.001142, 6.159703, 6.162975], [2.057079, 4.110497, 6.162975], [2.057079, 6.159703, 4.113769], [0.001142, 4.114989, 8.207689], [0.001142, 6.159703, 10.259396], [2.058079, 4.114147, 10.263237], [2.057079, 6.159703, 8.212181], [0.001142, 8.184751, 0.005775], [0.001142, 10.228682, 2.093996], [2.058079, 8.205259, 2.062713], [2.089362, 10.228682, 0.005775], [0.001142, 8.204417, 4.118261], [0.001142, 10.256124, 6.162975], [2.057079, 8.208909, 6.162975], [2.058079, 10.259965, 4.117419], [0.001142, 8.204417, 8.207689], [0.001142, 10.228682, 10.231954], [2.058079, 8.205259, 10.263237], [2.058079, 10.259965, 8.208531], [4.133294, 0.002503, 0.005775], [4.112785, 2.059441, 2.062713], [6.158342, 0.002503, 2.066554], [6.158342, 2.063282, 0.005775], [4.113628, 0.002503, 4.118261], [4.109136, 2.05844, 6.162975], [6.158342, 0.002503, 6.162975], [6.158342, 2.05844, 4.113769], [4.113628, 0.002503, 8.207689], [4.112785, 2.059441, 10.263237], [6.158342, 0.002503, 10.259396], [6.158342, 2.05844, 8.212181], [4.113628, 4.114989, 0.005775], [4.109136, 6.159703, 2.061712], [6.158342, 4.110497, 2.061712], [6.158342, 6.159703, 0.005775], [4.108487, 4.109848, 4.11312], [4.108049, 6.159703, 6.162975], [6.158342, 4.10941, 6.162975], [6.158342, 6.159703, 4.112682], [4.108487, 4.109848, 8.21283], [4.109136, 6.159703, 10.264238], [6.158342, 4.110497, 10.264238], [6.158342, 6.159703, 8.213268], [4.113628, 8.204417, 0.005775], [4.112785, 10.259965, 2.062713], [6.158342, 8.208909, 2.061712], [6.158342, 10.256124, 0.005775], [4.108487, 8.209558, 4.11312], [4.109136, 10.260966, 6.162975], [6.158342, 8.209996, 6.162975], [6.158342, 10.260966, 4.113769], [4.108487, 8.209558, 8.21283], [4.112785, 10.259965, 10.263237], [6.158342, 8.208909, 10.264238], [6.158342, 10.260966, 8.212181], [8.183389, 0.002503, 0.005775], [8.203898, 2.059441, 2.062713], [10.227321, 0.002503, 2.093996], [10.227321, 2.090724, 0.005775], [8.203055, 0.002503, 4.118261], [8.207547, 2.05844, 6.162975], [10.254763, 0.002503, 6.162975], [10.258604, 2.059441, 4.117419], [8.203055, 0.002503, 8.207689], [8.203898, 2.059441, 10.263237], [10.227321, 0.002503, 10.231954], [10.258604, 2.059441, 8.208531], [8.203055, 4.114989, 0.005775], [8.207547, 6.159703, 2.061712], [10.258604, 4.114147, 2.062713], [10.254763, 6.159703, 0.005775], [8.208196, 4.109848, 4.11312], [8.208634, 6.159703, 6.162975], [10.259605, 4.110497, 6.162975], [10.259605, 6.159703, 4.113769], [8.208196, 4.109848, 8.21283], [8.207547, 6.159703, 10.264238], [10.258604, 4.114147, 10.263237], [10.259605, 6.159703, 8.212181], [8.203055, 8.204417, 0.005775], [8.203898, 10.259965, 2.062713], [10.258604, 8.205259, 2.062713], [10.227321, 10.228682, 0.005775], [8.208196, 8.209558, 4.11312], [8.207547, 10.260966, 6.162975], [10.259605, 8.208909, 6.162975], [10.258604, 10.259965, 4.117419], [8.208196, 8.209558, 8.21283], [8.203898, 10.259965, 10.263237], [10.258604, 8.205259, 10.263237], [10.258604, 10.259965, 8.208531]]}, "relaxed_by_dft_angstrom": {"symbols": ["Sb", "Ag", "Ag", "Ag", "Ag", "Ag", "Ag", "Ag", "Ag", "Ag", "Ag", "Ag", "Ag", "Ag", "Ag", "Ag", "Ag", "Ag", "Ag", "Ag", "Ag", "Ag", "Ag", "Ag", "Ag", "Ag", "Ag", "Ag", "Ag", "Ag", "Ag", "Ag", "Ag", "Ag", "Ag", "Ag", "Ag", "Ag", "Ag", "Ag", "Ag", "Ag", "Ag", "Ag", "Ag", "Ag", "Ag", "Ag", "Ag", "Ag", "Ag", "Ag", "Ag", "Ag", "Ag", "Ag", "Ag", "Ag", "Ag", "Ag", "Ag", "Ag", "Ag", "Ag", "Ag", "Ag", "Ag", "Ag", "Ag", "Ag", "Ag", "Ag", "Ag", "Ag", "Ag", "Ag", "Ag", "Ag", "Ag", "Ag", "Ag", "Ag", "Ag", "Ag", "Ag", "Ag", "Ag", "Ag", "Ag", "Ag", "Ag", "Ag", "Ag", "Ag", "Ag", "Ag", "Ag", "Ag", "Ag", "Ag", "Ag", "Ag", "Ag", "Ag", "Ag", "Ag", "Ag", "Ag"], "cell": [[12.3144, 0.0, 0.0], [0.0, 12.3144, 0.0], [0.0, 0.0, 12.3144]], "positions": [[0.001142, 0.002503, 0.005775], [0.001142, 2.090724, 2.093996], [2.089363, 0.002503, 2.093996], [2.089363, 2.090724, 0.005775], [0.001142, 0.002503, 4.137928], [0.001142, 2.063282, 6.162975], [2.061921, 0.002503, 6.162975], [2.05808, 2.059441, 4.117419], [0.001142, 0.002503, 8.188022], [0.001142, 2.090724, 10.231954], [2.089363, 0.002503, 10.231954], [2.05808, 2.059441, 8.208531], [0.001142, 4.134656, 0.005775], [0.001142, 6.159703, 2.066554], [2.05808, 4.114147, 2.062713], [2.061921, 6.159703, 0.005775], [0.001142, 4.114989, 4.118261], [0.001142, 6.159703, 6.162975], [2.057079, 4.110497, 6.162975], [2.057079, 6.159703, 4.113769], [0.001142, 4.114989, 8.207689], [0.001142, 6.159703, 10.259396], [2.05808, 4.114147, 10.263237], [2.057079, 6.159703, 8.212181], [0.001142, 8.18475, 0.005775], [0.001142, 10.228682, 2.093996], [2.05808, 8.205259, 2.062713], [2.089363, 10.228682, 0.005775], [0.001142, 8.204417, 4.118261], [0.001142, 10.256124, 6.162975], [2.057079, 8.208909, 6.162975], [2.05808, 10.259965, 4.117419], [0.001142, 8.204417, 8.207689], [0.001142, 10.228682, 10.231954], [2.05808, 8.205259, 10.263237], [2.05808, 10.259965, 8.208531], [4.133294, 0.002503, 0.005775], [4.112786, 2.059441, 2.062713], [6.158342, 0.002503, 2.066554], [6.158342, 2.063282, 0.005775], [4.113628, 0.002503, 4.118261], [4.109136, 2.05844, 6.162975], [6.158342, 0.002503, 6.162975], [6.158342, 2.05844, 4.113769], [4.113628, 0.002503, 8.207689], [4.112786, 2.059441, 10.263237], [6.158342, 0.002503, 10.259396], [6.158342, 2.05844, 8.212181], [4.113628, 4.114989, 0.005775], [4.109136, 6.159703, 2.061712], [6.158342, 4.110497, 2.061712], [6.158342, 6.159703, 0.005775], [4.108487, 4.109848, 4.11312], [4.108049, 6.159703, 6.162975], [6.158342, 4.10941, 6.162975], [6.158342, 6.159703, 4.112682], [4.108487, 4.109848, 8.21283], [4.109136, 6.159703, 10.264238], [6.158342, 4.110497, 10.264238], [6.158342, 6.159703, 8.213268], [4.113628, 8.204417, 0.005775], [4.112786, 10.259965, 2.062713], [6.158342, 8.208909, 2.061712], [6.158342, 10.256124, 0.005775], [4.108487, 8.209558, 4.11312], [4.109136, 10.260966, 6.162975], [6.158342, 8.209996, 6.162975], [6.158342, 10.260966, 4.113769], [4.108487, 8.209558, 8.21283], [4.112786, 10.259965, 10.263237], [6.158342, 8.208909, 10.264238], [6.158342, 10.260966, 8.212181], [8.183389, 0.002503, 0.005775], [8.203898, 2.059441, 2.062713], [10.227321, 0.002503, 2.093996], [10.227321, 2.090724, 0.005775], [8.203056, 0.002503, 4.118261], [8.207548, 2.05844, 6.162975], [10.254763, 0.002503, 6.162975], [10.258604, 2.059441, 4.117419], [8.203056, 0.002503, 8.207689], [8.203898, 2.059441, 10.263237], [10.227321, 0.002503, 10.231954], [10.258604, 2.059441, 8.208531], [8.203056, 4.114989, 0.005775], [8.207548, 6.159703, 2.061712], [10.258604, 4.114147, 2.062713], [10.254763, 6.159703, 0.005775], [8.208197, 4.109848, 4.11312], [8.208635, 6.159703, 6.162975], [10.259605, 4.110497, 6.162975], [10.259605, 6.159703, 4.113769], [8.208197, 4.109848, 8.21283], [8.207548, 6.159703, 10.264238], [10.258604, 4.114147, 10.263237], [10.259605, 6.159703, 8.212181], [8.203056, 8.204417, 0.005775], [8.203898, 10.259965, 2.062713], [10.258604, 8.205259, 2.062713], [10.227321, 10.228682, 0.005775], [8.208197, 8.209558, 4.11312], [8.207548, 10.260966, 6.162975], [10.259605, 8.208909, 6.162975], [10.258604, 10.259965, 4.117419], [8.208197, 8.209558, 8.21283], [8.203898, 10.259965, 10.263237], [10.258604, 8.205259, 10.263237], [10.258604, 10.259965, 8.208531]]}}, {"cell": "clean Σ5(210) tilt boundary", "dft_version": "0.2.0", "k_mesh": [4, 4, 2], "energy_eV": -669141.2362920506, "stress_GPa": [[1.3057, 0.0132, -0.051], [0.0132, 1.2014, -0.0034], [-0.051, -0.0034, -0.1308]], "total_site_moment_bohr_magnetons": 0.0, "start_made_by": "relaxation in the learned potential PET-OMat", "start_angstrom": {"symbols": ["Ag", "Ag", "Ag", "Ag", "Ag", "Ag", "Ag", "Ag", "Ag", "Ag", "Ag", "Ag", "Ag", "Ag", "Ag", "Ag", "Ag", "Ag", "Ag", "Ag", "Ag", "Ag", "Ag", "Ag", "Ag", "Ag", "Ag", "Ag", "Ag", "Ag", "Ag", "Ag", "Ag", "Ag", "Ag", "Ag", "Ag", "Ag", "Ag", "Ag", "Ag", "Ag", "Ag", "Ag", "Ag", "Ag", "Ag", "Ag", "Ag", "Ag", "Ag", "Ag", "Ag", "Ag", "Ag", "Ag", "Ag", "Ag", "Ag", "Ag", "Ag", "Ag", "Ag", "Ag", "Ag", "Ag", "Ag", "Ag", "Ag", "Ag", "Ag", "Ag", "Ag", "Ag", "Ag", "Ag", "Ag", "Ag", "Ag", "Ag", "Ag", "Ag", "Ag", "Ag", "Ag", "Ag", "Ag", "Ag"], "cell": [[8.2096, 0.0, 0.0], [0.0, 9.178612, 0.0], [-2.086607, -0.99435, 21.018016]], "positions": [[4.089024, 8.256293, 16.627989], [6.142003, 0.903099, 17.234686], [4.088238, 2.681106, 18.264628], [4.086568, -0.025591, 19.234458], [6.138613, 1.785437, 20.091038], [6.138216, -0.969937, 21.029287], [2.067226, 1.858345, 0.949521], [4.119271, 3.669373, 1.806101], [4.117601, 0.962676, 2.775931], [2.063837, 2.740683, 3.805873], [2.064415, -0.023205, 4.41257], [4.09485, 1.889257, 15.314004], [6.152598, 3.696164, 14.006377], [2.047159, 0.931087, 13.394127], [4.10083, 2.707846, 12.372194], [4.102263, 0.012988, 11.399989], [2.05052, 1.821891, 10.520279], [4.103576, 3.630794, 9.64057], [4.10501, 0.935936, 8.668365], [6.158681, 2.712695, 7.646432], [2.053241, -0.052382, 7.034182], [4.11099, 1.754525, 5.726555], [6.141424, 3.666987, 16.627989], [-0.015197, 5.492405, 17.234686], [6.140638, 7.270412, 18.264628], [6.138968, 4.563715, 19.234458], [-0.018587, 6.374743, 20.091038], [-0.018984, 3.619369, 21.029287], [4.119626, 6.447651, 0.949521], [6.171671, 8.258678, 1.806101], [6.170001, 5.551982, 2.775931], [4.116237, 7.329989, 3.805873], [4.116815, 4.566101, 4.41257], [6.14725, 6.478562, 15.314004], [-0.004602, 8.28547, 14.006377], [4.099559, 5.520393, 13.394127], [6.15323, 7.297152, 12.372194], [6.154663, 4.602294, 11.399989], [4.10292, 6.411197, 10.520279], [6.155976, 8.2201, 9.64057], [6.15741, 5.525242, 8.668365], [0.001481, 7.302001, 7.646432], [4.105641, 4.536924, 7.034182], [6.16339, 6.343831, 5.726555], [-0.015776, 8.256293, 16.627989], [2.037203, 0.903099, 17.234686], [-0.016562, 2.681106, 18.264628], [-0.018232, -0.025591, 19.234458], [2.033813, 1.785437, 20.091038], [2.033416, -0.969937, 21.029287], [6.172026, 1.858345, 0.949521], [0.014471, 3.669373, 1.806101], [0.012801, 0.962676, 2.775931], [6.168637, 2.740683, 3.805873], [6.169215, -0.023205, 4.41257], [-0.00995, 1.889257, 15.314004], [2.047798, 3.696164, 14.006377], [6.151959, 0.931087, 13.394127], [-0.00397, 2.707846, 12.372194], [-0.002537, 0.012988, 11.399989], [6.15532, 1.821891, 10.520279], [-0.001224, 3.630794, 9.64057], [0.00021, 0.935936, 8.668365], [2.053881, 2.712695, 7.646432], [6.158041, -0.052382, 7.034182], [0.00619, 1.754525, 5.726555], [2.036624, 3.666987, 16.627989], [4.089603, 5.492405, 17.234686], [2.035838, 7.270412, 18.264628], [2.034168, 4.563715, 19.234458], [4.086213, 6.374743, 20.091038], [4.085816, 3.619369, 21.029287], [0.014826, 6.447651, 0.949521], [2.066871, 8.258678, 1.806101], [2.065201, 5.551982, 2.775931], [0.011437, 7.329989, 3.805873], [0.012015, 4.566101, 4.41257], [2.04245, 6.478562, 15.314004], [4.100198, 8.28547, 14.006377], [-0.005241, 5.520393, 13.394127], [2.04843, 7.297152, 12.372194], [2.049863, 4.602294, 11.399989], [-0.00188, 6.411197, 10.520279], [2.051176, 8.2201, 9.64057], [2.05261, 5.525242, 8.668365], [4.106281, 7.302001, 7.646432], [0.000841, 4.536924, 7.034182], [2.05859, 6.343831, 5.726555]]}, "relaxed_by_dft_angstrom": {"symbols": ["Ag", "Ag", "Ag", "Ag", "Ag", "Ag", "Ag", "Ag", "Ag", "Ag", "Ag", "Ag", "Ag", "Ag", "Ag", "Ag", "Ag", "Ag", "Ag", "Ag", "Ag", "Ag", "Ag", "Ag", "Ag", "Ag", "Ag", "Ag", "Ag", "Ag", "Ag", "Ag", "Ag", "Ag", "Ag", "Ag", "Ag", "Ag", "Ag", "Ag", "Ag", "Ag", "Ag", "Ag", "Ag", "Ag", "Ag", "Ag", "Ag", "Ag", "Ag", "Ag", "Ag", "Ag", "Ag", "Ag", "Ag", "Ag", "Ag", "Ag", "Ag", "Ag", "Ag", "Ag", "Ag", "Ag", "Ag", "Ag", "Ag", "Ag", "Ag", "Ag", "Ag", "Ag", "Ag", "Ag", "Ag", "Ag", "Ag", "Ag", "Ag", "Ag", "Ag", "Ag", "Ag", "Ag", "Ag", "Ag"], "cell": [[8.2096, 0.0, 0.0], [0.0, 9.178612, 0.0], [-2.086607, -0.99435, 21.018016]], "positions": [[4.089024, 8.256293, 16.627989], [6.142003, 0.903099, 17.234686], [4.088238, 2.681106, 18.264628], [4.086568, -0.025591, 19.234458], [6.138613, 1.785437, 20.091038], [6.138216, -0.969937, 21.029287], [2.067226, 1.858345, 0.949521], [4.119271, 3.669373, 1.806101], [4.117601, 0.962676, 2.775931], [2.063837, 2.740683, 3.805873], [2.064415, -0.023205, 4.41257], [4.09485, 1.889257, 15.314004], [6.152598, 3.696164, 14.006377], [2.047159, 0.931087, 13.394127], [4.10083, 2.707846, 12.372194], [4.102263, 0.012988, 11.399989], [2.05052, 1.821891, 10.520279], [4.103576, 3.630794, 9.64057], [4.10501, 0.935936, 8.668365], [6.158681, 2.712695, 7.646432], [2.053241, -0.052382, 7.034182], [4.11099, 1.754525, 5.726555], [6.141424, 3.666987, 16.627989], [-0.015197, 5.492405, 17.234686], [6.140638, 7.270412, 18.264628], [6.138968, 4.563715, 19.234458], [-0.018587, 6.374743, 20.091038], [-0.018984, 3.619369, 21.029287], [4.119626, 6.447651, 0.949521], [6.171671, 8.258679, 1.806101], [6.170001, 5.551982, 2.775931], [4.116237, 7.329989, 3.805873], [4.116815, 4.566101, 4.41257], [6.14725, 6.478563, 15.314004], [-0.004602, 8.28547, 14.006377], [4.099559, 5.520393, 13.394127], [6.15323, 7.297152, 12.372194], [6.154663, 4.602294, 11.399989], [4.10292, 6.411197, 10.520279], [6.155976, 8.2201, 9.64057], [6.15741, 5.525242, 8.668365], [0.001481, 7.302001, 7.646432], [4.105641, 4.536924, 7.034182], [6.16339, 6.343831, 5.726555], [-0.015776, 8.256293, 16.627989], [2.037203, 0.903099, 17.234686], [-0.016562, 2.681106, 18.264628], [-0.018232, -0.025591, 19.234458], [2.033813, 1.785437, 20.091038], [2.033416, -0.969937, 21.029287], [6.172026, 1.858345, 0.949521], [0.014471, 3.669373, 1.806101], [0.012801, 0.962676, 2.775931], [6.168637, 2.740683, 3.805873], [6.169215, -0.023205, 4.41257], [-0.00995, 1.889257, 15.314004], [2.047798, 3.696164, 14.006377], [6.151959, 0.931087, 13.394127], [-0.00397, 2.707846, 12.372194], [-0.002537, 0.012988, 11.399989], [6.15532, 1.821891, 10.520279], [-0.001224, 3.630794, 9.64057], [0.00021, 0.935936, 8.668365], [2.053881, 2.712695, 7.646432], [6.158041, -0.052382, 7.034182], [0.00619, 1.754525, 5.726555], [2.036624, 3.666987, 16.627989], [4.089603, 5.492405, 17.234686], [2.035838, 7.270412, 18.264628], [2.034168, 4.563715, 19.234458], [4.086213, 6.374743, 20.091038], [4.085816, 3.619369, 21.029287], [0.014826, 6.447651, 0.949521], [2.066871, 8.258679, 1.806101], [2.065201, 5.551982, 2.775931], [0.011437, 7.329989, 3.805873], [0.012015, 4.566101, 4.41257], [2.04245, 6.478563, 15.314004], [4.100198, 8.28547, 14.006377], [-0.005241, 5.520393, 13.394127], [2.04843, 7.297152, 12.372194], [2.049863, 4.602294, 11.399989], [-0.00188, 6.411197, 10.520279], [2.051176, 8.2201, 9.64057], [2.05261, 5.525242, 8.668365], [4.106281, 7.302001, 7.646432], [0.000841, 4.536924, 7.034182], [2.05859, 6.343831, 5.726555]]}}, {"cell": "Σ5(210) tilt boundary with one Sb", "site": "in place of one Ag, 0.1 Å from site 1, with like sites only 2.62 Å apart, 10 neighbours at 2.65–3.23 Å and the next at 3.97", "energy_from_the_grain_eV": -0.431, "k_mesh": [4, 4, 2], "energy_eV": -668036.6279006614, "stress_GPa": [[0.8091, 0.0043, -0.0383], [0.0043, 0.7675, -0.0064], [-0.0383, -0.0064, -0.478]], "total_site_moment_bohr_magnetons": 0.0, "start_made_by": "relaxation in the learned potential PET-OMat", "start_angstrom": {"symbols": ["Ag", "Ag", "Ag", "Ag", "Ag", "Ag", "Ag", "Ag", "Ag", "Ag", "Ag", "Ag", "Ag", "Ag", "Ag", "Ag", "Ag", "Ag", "Ag", "Ag", "Ag", "Ag", "Ag", "Ag", "Ag", "Ag", "Ag", "Ag", "Ag", "Ag", "Ag", "Ag", "Ag", "Ag", "Ag", "Ag", "Ag", "Ag", "Ag", "Ag", "Ag", "Ag", "Ag", "Ag", "Ag", "Ag", "Ag", "Ag", "Ag", "Ag", "Ag", "Ag", "Ag", "Ag", "Ag", "Ag", "Ag", "Ag", "Ag", "Ag", "Ag", "Ag", "Ag", "Ag", "Ag", "Ag", "Ag", "Ag", "Ag", "Ag", "Ag", "Ag", "Ag", "Ag", "Ag", "Ag", "Ag", "Ag", "Sb", "Ag", "Ag", "Ag", "Ag", "Ag", "Ag", "Ag", "Ag", "Ag"], "cell": [[8.2096, 0.0, 0.0], [0.0, 9.178612, 0.0], [-2.086607, -0.99435, 21.018016]], "positions": [[4.09104, 8.169728, 16.659099], [6.139319, 0.853259, 17.240322], [4.089638, 2.628499, 18.277591], [4.088087, -0.075892, 19.243984], [6.137754, 1.737511, 20.102727], [6.138943, -1.008262, 21.050522], [2.068143, 1.82286, 0.959029], [4.120662, 3.637662, 1.81529], [4.119339, 0.93655, 2.785277], [2.066108, 2.717686, 3.802606], [2.065264, -0.044237, 4.417269], [4.093959, 2.028062, 15.336892], [6.167134, 3.749375, 14.015691], [2.002242, 1.017202, 13.364106], [4.099032, 2.795891, 12.3599], [4.101531, 0.093843, 11.342324], [2.042131, 1.883416, 10.4941], [4.10188, 3.67967, 9.631637], [4.103098, 0.993149, 8.651034], [6.158749, 2.769792, 7.623102], [2.048067, 0.00085, 7.032081], [4.109965, 1.768206, 5.725274], [6.16116, 3.61627, 16.64302], [-0.015043, 5.432659, 17.321721], [6.140828, 7.223568, 18.296797], [6.139936, 4.512267, 19.256764], [-0.016692, 6.331934, 20.125883], [-0.01705, 3.576052, 21.043172], [4.122811, 6.410825, 0.965041], [6.17284, 8.226514, 1.815431], [6.172018, 5.523052, 2.785824], [4.117873, 7.30748, 3.808585], [4.115801, 4.543487, 4.417659], [6.243775, 6.371842, 15.386935], [-0.005438, 8.326292, 14.024572], [4.098536, 5.552825, 13.421063], [6.162929, 7.33932, 12.363069], [6.152258, 4.652411, 11.398205], [4.101365, 6.457292, 10.504146], [6.160725, 8.268652, 9.627229], [6.157876, 5.577392, 8.671121], [-0.001088, 7.354569, 7.632464], [4.104359, 4.593305, 7.037593], [6.161189, 6.355811, 5.726967], [-0.015157, 8.202946, 16.651231], [2.041651, 0.853114, 17.241121], [-0.014574, 2.620691, 18.288864], [-0.016018, -0.075349, 19.254177], [2.038332, 1.738164, 20.104604], [2.035388, -1.009375, 21.050469], [6.172434, 1.822307, 0.957894], [0.014885, 3.637627, 1.813389], [0.014334, 0.937559, 2.785263], [6.16848, 2.719333, 3.804264], [6.171233, -0.044454, 4.412766], [-0.009538, 1.878966, 15.326109], [2.030293, 3.749738, 14.015835], [6.195497, 1.01724, 13.363423], [-0.00484, 2.765722, 12.351637], [-0.00392, 0.060213, 11.392719], [6.160312, 1.883868, 10.494838], [-0.002699, 3.68736, 9.62661], [-0.002256, 0.988758, 8.656893], [2.050115, 2.770366, 7.623148], [6.157798, 0.001476, 7.028991], [0.005338, 1.771146, 5.721404], [2.019187, 3.616127, 16.643427], [4.09058, 5.415904, 17.263196], [2.038044, 7.22348, 18.296401], [2.038381, 4.513007, 19.257256], [4.088846, 6.328987, 20.107618], [4.087265, 3.5772, 21.040225], [0.013866, 6.411058, 0.965061], [2.067548, 8.226528, 1.823455], [2.066866, 5.52461, 2.781752], [0.012264, 7.306009, 3.810765], [0.015485, 4.54183, 4.414921], [1.942699, 6.371907, 15.388437], [4.098658, 8.398329, 14.032175], [-0.007469, 5.570441, 13.362739], [2.036483, 7.339179, 12.363658], [2.048894, 4.651699, 11.398684], [-0.002785, 6.464685, 10.523417], [2.043073, 8.266636, 9.628427], [2.047577, 5.576571, 8.670362], [4.103988, 7.35695, 7.630274], [-0.001355, 4.596721, 7.031941], [2.060011, 6.357379, 5.726888]]}, "relaxed_by_dft_angstrom": {"symbols": ["Ag", "Ag", "Ag", "Ag", "Ag", "Ag", "Ag", "Ag", "Ag", "Ag", "Ag", "Ag", "Ag", "Ag", "Ag", "Ag", "Ag", "Ag", "Ag", "Ag", "Ag", "Ag", "Ag", "Ag", "Ag", "Ag", "Ag", "Ag", "Ag", "Ag", "Ag", "Ag", "Ag", "Ag", "Ag", "Ag", "Ag", "Ag", "Ag", "Ag", "Ag", "Ag", "Ag", "Ag", "Ag", "Ag", "Ag", "Ag", "Ag", "Ag", "Ag", "Ag", "Ag", "Ag", "Ag", "Ag", "Ag", "Ag", "Ag", "Ag", "Ag", "Ag", "Ag", "Ag", "Ag", "Ag", "Ag", "Ag", "Ag", "Ag", "Ag", "Ag", "Ag", "Ag", "Ag", "Ag", "Ag", "Ag", "Sb", "Ag", "Ag", "Ag", "Ag", "Ag", "Ag", "Ag", "Ag", "Ag"], "cell": [[8.2096, 0.0, 0.0], [0.0, 9.178612, 0.0], [-2.086607, -0.99435, 21.018016]], "positions": [[4.08858, 8.1718, 16.68359], [6.145077, 0.851761, 17.258075], [4.089094, 2.625413, 18.280306], [4.086995, -0.078679, 19.260952], [6.138263, 1.734741, 20.108059], [6.139573, -1.006874, 21.05844], [2.068742, 1.825928, 0.966923], [4.121217, 3.641334, 1.816828], [4.118876, 0.941068, 2.791091], [2.066266, 2.723907, 3.81133], [2.06808, -0.041582, 4.418227], [4.094941, 2.006534, 15.336459], [6.165243, 3.744835, 14.015987], [2.001639, 1.00991, 13.357372], [4.100618, 2.79483, 12.355766], [4.101172, 0.091052, 11.341963], [2.046457, 1.881118, 10.486847], [4.100812, 3.679933, 9.627819], [4.103223, 0.992484, 8.643502], [6.154531, 2.775676, 7.614949], [2.046014, 0.004517, 7.02647], [4.113584, 1.779283, 5.72283], [6.151647, 3.613161, 16.639301], [-0.014611, 5.427448, 17.298112], [6.144115, 7.217444, 18.305946], [6.142156, 4.507982, 19.258323], [-0.016067, 6.327271, 20.125689], [-0.017275, 3.575011, 21.047109], [4.122428, 6.412341, 0.971317], [6.171595, 8.228495, 1.816415], [6.17149, 5.52719, 2.7914], [4.119483, 7.313824, 3.816947], [4.11796, 4.54395, 4.421971], [6.234982, 6.361762, 15.375028], [-0.003808, 8.319998, 14.025473], [4.099149, 5.542504, 13.401], [6.159629, 7.343601, 12.356587], [6.15169, 4.650841, 11.394201], [4.1025, 6.453015, 10.489648], [6.157893, 8.267663, 9.625232], [6.159126, 5.579262, 8.665649], [-0.002515, 7.359865, 7.622007], [4.104219, 4.606151, 7.034513], [6.15938, 6.376653, 5.726895], [-0.015046, 8.194485, 16.650899], [2.034359, 0.849817, 17.255838], [-0.016023, 2.62523, 18.284984], [-0.016202, -0.080028, 19.257804], [2.036628, 1.735521, 20.105454], [2.033929, -1.006864, 21.057467], [6.172483, 1.82413, 0.967818], [0.014371, 3.640754, 1.817209], [0.014654, 0.940782, 2.793108], [6.168955, 2.723703, 3.811737], [6.168721, -0.041948, 4.414723], [-0.008625, 1.872443, 15.329937], [2.033701, 3.746811, 14.013633], [6.197514, 1.008038, 13.357137], [-0.005007, 2.763481, 12.349942], [-0.004191, 0.058689, 11.38625], [6.15659, 1.880163, 10.48725], [-0.002612, 3.682548, 9.627574], [-0.002193, 0.990578, 8.650662], [2.053119, 2.776884, 7.608196], [6.16042, 0.005041, 7.023505], [0.004942, 1.780567, 5.71694], [2.028959, 3.611252, 16.636626], [4.089345, 5.412618, 17.272491], [2.033264, 7.218549, 18.306869], [2.034285, 4.508689, 19.256632], [4.087336, 6.325383, 20.113203], [4.086936, 3.576666, 21.040925], [0.014187, 6.412519, 0.97078], [2.068384, 8.228531, 1.821588], [2.067325, 5.529839, 2.789008], [0.010924, 7.315463, 3.823616], [0.015931, 4.546477, 4.420258], [1.95219, 6.363938, 15.377537], [4.099272, 8.383649, 14.046997], [-0.005941, 5.566698, 13.357298], [2.041538, 7.342689, 12.357135], [2.049505, 4.652146, 11.391924], [-0.004347, 6.464043, 10.522257], [2.046069, 8.266024, 9.625997], [2.046027, 5.578616, 8.663493], [4.104547, 7.365925, 7.618276], [-0.003639, 4.599889, 7.030586], [2.061503, 6.376439, 5.725737]]}}, {"cell": "Σ5(210) tilt boundary with one Sb", "site": "in place of one Ag, 0.0 Å from site 3, 12 neighbours at 3.05–3.17 Å and the next at 4.10", "energy_from_the_grain_eV": -0.378, "k_mesh": [4, 4, 2], "energy_eV": -668036.5722409915, "stress_GPa": [[0.8359, 0.0029, -0.0405], [0.0029, 0.8027, -0.0329], [-0.0405, -0.0329, -0.5412]], "total_site_moment_bohr_magnetons": 0.0, "start_made_by": "relaxation in the learned potential PET-OMat", "start_angstrom": {"symbols": ["Ag", "Ag", "Ag", "Ag", "Ag", "Ag", "Ag", "Ag", "Ag", "Ag", "Ag", "Ag", "Ag", "Ag", "Ag", "Ag", "Ag", "Ag", "Ag", "Ag", "Ag", "Ag", "Ag", "Ag", "Ag", "Ag", "Ag", "Ag", "Ag", "Ag", "Ag", "Ag", "Ag", "Ag", "Ag", "Ag", "Ag", "Ag", "Ag", "Ag", "Ag", "Ag", "Ag", "Ag", "Ag", "Ag", "Ag", "Ag", "Ag", "Ag", "Ag", "Ag", "Ag", "Ag", "Ag", "Sb", "Ag", "Ag", "Ag", "Ag", "Ag", "Ag", "Ag", "Ag", "Ag", "Ag", "Ag", "Ag", "Ag", "Ag", "Ag", "Ag", "Ag", "Ag", "Ag", "Ag", "Ag", "Ag", "Ag", "Ag", "Ag", "Ag", "Ag", "Ag", "Ag", "Ag", "Ag", "Ag"], "cell": [[8.2096, 0.0, 0.0], [0.0, 9.178612, 0.0], [-2.086607, -0.99435, 21.018016]], "positions": [[4.086308, 8.244082, 16.633013], [6.103889, 0.883624, 17.346503], [4.086683, 2.69532, 18.308083], [4.085863, -0.037367, 19.260425], [6.133739, 1.791458, 20.13558], [6.137596, -0.969131, 21.041876], [2.065912, 1.867876, 0.970928], [4.119071, 3.680391, 1.829209], [4.116446, 0.974055, 2.783803], [2.063021, 2.756189, 3.822078], [2.064845, -0.007996, 4.415909], [4.094343, 1.848051, 15.320121], [6.133976, 3.690376, 14.001341], [2.088161, 0.912229, 13.293196], [4.102545, 2.721281, 12.342336], [4.103749, 0.001761, 11.380828], [2.056312, 1.82855, 10.484562], [4.104813, 3.638065, 9.619552], [4.105349, 0.941648, 8.654583], [6.158091, 2.725762, 7.626502], [2.050575, -0.043234, 7.033738], [4.111402, 1.760781, 5.725462], [6.121436, 3.657287, 16.648572], [-0.01742, 5.489272, 17.247499], [6.136562, 7.254898, 18.277149], [6.130858, 4.567651, 19.258529], [-0.0192, 6.373798, 20.103269], [-0.02019, 3.635736, 21.07076], [4.118926, 6.459294, 0.970036], [6.170253, 8.269386, 1.818221], [6.169653, 5.571241, 2.795744], [4.115872, 7.34718, 3.822059], [4.117469, 4.582135, 4.420581], [6.152846, 6.461027, 15.318403], [-0.002362, 8.263401, 13.99893], [4.101113, 5.511578, 13.403521], [6.152648, 7.281019, 12.367402], [6.149015, 4.603614, 11.390524], [4.104599, 6.411343, 10.510689], [6.158599, 8.221289, 9.636538], [6.157953, 5.534636, 8.664541], [0.002252, 7.313433, 7.651997], [4.105468, 4.555479, 7.032818], [6.165202, 6.359523, 5.733932], [-0.016965, 8.23463, 16.643343], [2.07029, 0.883929, 17.345389], [-0.01858, 2.717019, 18.357228], [-0.019163, -0.028852, 19.260138], [2.037018, 1.791107, 20.134263], [2.032019, -0.968624, 21.042356], [6.170787, 1.863398, 0.971821], [0.012739, 3.680562, 1.829716], [0.012917, 0.973361, 2.784129], [6.168551, 2.756144, 3.81955], [6.168096, -0.006276, 4.417293], [-0.011831, 1.852578, 15.309934], [2.070041, 3.68873, 14.002392], [6.114906, 0.912973, 13.291272], [-0.001522, 2.740522, 12.299754], [-0.000894, 0.010426, 11.383161], [6.15251, 1.828402, 10.484232], [0.000688, 3.643122, 9.618471], [0.001179, 0.948082, 8.657103], [2.055382, 2.725638, 7.626117], [6.161263, -0.043778, 7.035051], [0.006547, 1.763731, 5.723848], [2.052109, 3.657732, 16.649468], [4.087265, 5.48201, 17.235733], [2.037174, 7.254763, 18.278132], [2.040078, 4.567015, 19.258156], [4.085581, 6.374243, 20.109336], [4.084507, 3.630278, 21.065851], [0.013438, 6.459271, 0.970527], [2.065833, 8.269449, 1.814206], [2.065441, 5.570651, 2.796405], [0.01122, 7.34846, 3.821088], [0.01094, 4.583844, 4.419357], [2.036016, 6.460636, 15.318635], [4.102585, 8.273297, 14.008689], [-0.003349, 5.517782, 13.391706], [2.053221, 7.281521, 12.367197], [2.058716, 4.603979, 11.390841], [-8.3e-05, 6.409259, 10.519758], [2.051002, 8.22134, 9.635914], [2.053103, 5.535216, 8.664182], [4.105831, 7.315551, 7.642632], [0.000799, 4.552899, 7.031502], [2.0566, 6.35729, 5.732636]]}, "relaxed_by_dft_angstrom": {"symbols": ["Ag", "Ag", "Ag", "Ag", "Ag", "Ag", "Ag", "Ag", "Ag", "Ag", "Ag", "Ag", "Ag", "Ag", "Ag", "Ag", "Ag", "Ag", "Ag", "Ag", "Ag", "Ag", "Ag", "Ag", "Ag", "Ag", "Ag", "Ag", "Ag", "Ag", "Ag", "Ag", "Ag", "Ag", "Ag", "Ag", "Ag", "Ag", "Ag", "Ag", "Ag", "Ag", "Ag", "Ag", "Ag", "Ag", "Ag", "Ag", "Ag", "Ag", "Ag", "Ag", "Ag", "Ag", "Ag", "Sb", "Ag", "Ag", "Ag", "Ag", "Ag", "Ag", "Ag", "Ag", "Ag", "Ag", "Ag", "Ag", "Ag", "Ag", "Ag", "Ag", "Ag", "Ag", "Ag", "Ag", "Ag", "Ag", "Ag", "Ag", "Ag", "Ag", "Ag", "Ag", "Ag", "Ag", "Ag", "Ag"], "cell": [[8.2096, 0.0, 0.0], [0.0, 9.178612, 0.0], [-2.086607, -0.99435, 21.018016]], "positions": [[4.086308, 8.244082, 16.633013], [6.103889, 0.883624, 17.346503], [4.086683, 2.69532, 18.308083], [4.085863, -0.037367, 19.260425], [6.133739, 1.791458, 20.13558], [6.137596, -0.969131, 21.041876], [2.065912, 1.867876, 0.970928], [4.119071, 3.680391, 1.829209], [4.116446, 0.974055, 2.783803], [2.063021, 2.756189, 3.822078], [2.064845, -0.007996, 4.415909], [4.094343, 1.848051, 15.320121], [6.133976, 3.690376, 14.001341], [2.088161, 0.912229, 13.293196], [4.102545, 2.721281, 12.342336], [4.103749, 0.001761, 11.380828], [2.056312, 1.82855, 10.484562], [4.104813, 3.638065, 9.619552], [4.105349, 0.941648, 8.654583], [6.158091, 2.725762, 7.626502], [2.050575, -0.043234, 7.033738], [4.111402, 1.760781, 5.725462], [6.121436, 3.657287, 16.648572], [-0.01742, 5.489272, 17.247499], [6.136562, 7.254898, 18.277149], [6.130858, 4.567651, 19.258529], [-0.0192, 6.373798, 20.103269], [-0.02019, 3.635736, 21.07076], [4.118926, 6.459294, 0.970036], [6.170253, 8.269386, 1.818221], [6.169653, 5.571241, 2.795744], [4.115872, 7.34718, 3.822059], [4.117469, 4.582135, 4.420581], [6.152846, 6.461027, 15.318403], [-0.002362, 8.263401, 13.99893], [4.101113, 5.511578, 13.403521], [6.152648, 7.281019, 12.367402], [6.149015, 4.603614, 11.390524], [4.104599, 6.411343, 10.510689], [6.158599, 8.221289, 9.636538], [6.157953, 5.534636, 8.664541], [0.002252, 7.313433, 7.651997], [4.105468, 4.555479, 7.032818], [6.165202, 6.359523, 5.733932], [-0.016965, 8.23463, 16.643343], [2.07029, 0.883929, 17.345389], [-0.01858, 2.717019, 18.357228], [-0.019163, -0.028852, 19.260138], [2.037018, 1.791107, 20.134263], [2.032019, -0.968624, 21.042356], [6.170787, 1.863398, 0.971821], [0.012739, 3.680562, 1.829716], [0.012917, 0.973361, 2.784129], [6.168551, 2.756144, 3.81955], [6.168096, -0.006276, 4.417293], [-0.011831, 1.852578, 15.309934], [2.070041, 3.68873, 14.002392], [6.114906, 0.912973, 13.291272], [-0.001522, 2.740522, 12.299754], [-0.000894, 0.010426, 11.383161], [6.15251, 1.828402, 10.484232], [0.000688, 3.643122, 9.618471], [0.001179, 0.948082, 8.657103], [2.055382, 2.725638, 7.626117], [6.161263, -0.043778, 7.035051], [0.006547, 1.763731, 5.723848], [2.052109, 3.657732, 16.649468], [4.087265, 5.48201, 17.235733], [2.037174, 7.254763, 18.278132], [2.040078, 4.567015, 19.258156], [4.085581, 6.374243, 20.109336], [4.084507, 3.630278, 21.065851], [0.013438, 6.459271, 0.970527], [2.065833, 8.269449, 1.814206], [2.065441, 5.570651, 2.796405], [0.01122, 7.34846, 3.821088], [0.01094, 4.583844, 4.419357], [2.036016, 6.460636, 15.318635], [4.102585, 8.273297, 14.008689], [-0.003349, 5.517782, 13.391706], [2.053221, 7.281521, 12.367197], [2.058716, 4.603979, 11.390841], [-8.3e-05, 6.409259, 10.519758], [2.051002, 8.22134, 9.635914], [2.053103, 5.535216, 8.664182], [4.105831, 7.315551, 7.642632], [0.000799, 4.552899, 7.031502], [2.0566, 6.35729, 5.732636]]}}, {"cell": "Σ5(210) tilt boundary with one Sb", "site": "in place of one Ag, 0.2 Å from site 2, 11 neighbours at 2.86–3.18 Å and the next at 3.71", "energy_from_the_grain_eV": -0.208, "k_mesh": [4, 4, 2], "energy_eV": -668036.4087076256, "stress_GPa": [[0.819, 0.0077, -0.0381], [0.0077, 0.6929, 0.0648], [-0.0381, 0.0648, -0.315]], "total_site_moment_bohr_magnetons": 0.0, "start_made_by": "relaxation in the learned potential PET-OMat", "start_angstrom": {"symbols": ["Ag", "Ag", "Ag", "Ag", "Ag", "Ag", "Ag", "Ag", "Ag", "Sb", "Ag", "Ag", "Ag", "Ag", "Ag", "Ag", "Ag", "Ag", "Ag", "Ag", "Ag", "Ag", "Ag", "Ag", "Ag", "Ag", "Ag", "Ag", "Ag", "Ag", "Ag", "Ag", "Ag", "Ag", "Ag", "Ag", "Ag", "Ag", "Ag", "Ag", "Ag", "Ag", "Ag", "Ag", "Ag", "Ag", "Ag", "Ag", "Ag", "Ag", "Ag", "Ag", "Ag", "Ag", "Ag", "Ag", "Ag", "Ag", "Ag", "Ag", "Ag", "Ag", "Ag", "Ag", "Ag", "Ag", "Ag", "Ag", "Ag", "Ag", "Ag", "Ag", "Ag", "Ag", "Ag", "Ag", "Ag", "Ag", "Ag", "Ag", "Ag", "Ag", "Ag", "Ag", "Ag", "Ag", "Ag", "Ag"], "cell": [[8.2096, 0.0, 0.0], [0.0, 9.178612, 0.0], [-2.086607, -0.99435, 21.018016]], "positions": [[4.087186, 8.317376, 16.628707], [6.142312, 0.963897, 17.242148], [4.088223, 2.745033, 18.254063], [4.087105, 0.052143, 19.229317], [6.140934, 1.864963, 20.083453], [6.138131, -0.876836, 21.016189], [2.066665, 1.959933, 0.94595], [4.134372, 3.772254, 1.774409], [4.111686, 1.047681, 2.758359], [2.063018, 2.828883, 4.270014], [2.064695, -0.033271, 4.418935], [4.093965, 1.880553, 15.317079], [6.153093, 3.6195, 13.996397], [2.047584, 0.850546, 13.41897], [4.099674, 2.626893, 12.375121], [4.103084, -0.078679, 11.419488], [2.051157, 1.730661, 10.543441], [4.101406, 3.545102, 9.637622], [4.108764, 0.824222, 8.710982], [6.157185, 2.627195, 7.733244], [2.051465, -0.140507, 7.058608], [4.207406, 1.635219, 5.846603], [6.1383, 3.722875, 16.61434], [-0.015741, 5.550983, 17.233831], [6.138301, 7.340216, 18.260253], [6.140759, 4.639433, 19.211487], [-0.018597, 6.456388, 20.071246], [-0.019181, 3.709726, 21.010192], [4.119845, 6.542062, 0.922791], [6.171248, 8.366872, 1.788098], [6.170008, 5.649519, 2.721606], [4.144377, 7.431073, 3.766809], [4.162701, 4.719661, 4.385048], [6.147322, 6.467816, 15.319642], [-0.002776, 8.201459, 14.015808], [4.100675, 5.439692, 13.40447], [6.15444, 7.208972, 12.383791], [6.155098, 4.518812, 11.389696], [4.102611, 6.319918, 10.524823], [6.156602, 8.117318, 9.657135], [6.156882, 5.438489, 8.650753], [0.002558, 7.205063, 7.653024], [4.101089, 4.432685, 7.009671], [6.164914, 6.333932, 5.726565], [-0.017012, 8.315673, 16.630785], [2.035481, 0.963813, 17.243649], [-0.017703, 2.749868, 18.252885], [-0.017798, 0.052486, 19.228788], [2.03217, 1.865392, 20.083489], [2.033378, -0.876521, 21.016002], [6.171625, 1.953619, 0.946912], [-0.002332, 3.772404, 1.774707], [0.01891, 1.047696, 2.758421], [6.168081, 2.823607, 3.816094], [6.169097, 0.05986, 4.4141], [-0.009227, 1.881731, 15.316061], [2.048895, 3.62069, 13.999509], [6.152727, 0.849319, 13.425752], [-0.000812, 2.627556, 12.375321], [-0.002581, -0.078435, 11.420762], [6.155604, 1.729084, 10.559822], [0.00162, 3.545056, 9.637837], [-0.003908, 0.824911, 8.712502], [2.053195, 2.613708, 7.704006], [6.159003, -0.157193, 7.049363], [-0.092552, 1.639361, 5.848131], [2.037244, 3.722433, 16.616349], [4.089303, 5.552606, 17.236472], [2.036805, 7.339634, 18.26041], [2.033205, 4.63963, 19.21301], [4.086507, 6.458634, 20.081596], [4.086, 3.709269, 20.989383], [0.013603, 6.541669, 0.922548], [2.066311, 8.358456, 1.772724], [2.065379, 5.684674, 2.742199], [-0.015162, 7.430926, 3.766217], [-0.034165, 4.72001, 4.385838], [2.04265, 6.466998, 15.318426], [4.099904, 8.201722, 14.013937], [-0.004652, 5.439224, 13.405458], [2.049066, 7.209644, 12.382415], [2.050735, 4.518918, 11.394275], [-0.001226, 6.319439, 10.5257], [2.05114, 8.12263, 9.659509], [2.052328, 5.436934, 8.65445], [4.105164, 7.206063, 7.651824], [0.002792, 4.43229, 7.0107], [2.058908, 6.410065, 5.711329]]}, "relaxed_by_dft_angstrom": {"symbols": ["Ag", "Ag", "Ag", "Ag", "Ag", "Ag", "Ag", "Ag", "Ag", "Sb", "Ag", "Ag", "Ag", "Ag", "Ag", "Ag", "Ag", "Ag", "Ag", "Ag", "Ag", "Ag", "Ag", "Ag", "Ag", "Ag", "Ag", "Ag", "Ag", "Ag", "Ag", "Ag", "Ag", "Ag", "Ag", "Ag", "Ag", "Ag", "Ag", "Ag", "Ag", "Ag", "Ag", "Ag", "Ag", "Ag", "Ag", "Ag", "Ag", "Ag", "Ag", "Ag", "Ag", "Ag", "Ag", "Ag", "Ag", "Ag", "Ag", "Ag", "Ag", "Ag", "Ag", "Ag", "Ag", "Ag", "Ag", "Ag", "Ag", "Ag", "Ag", "Ag", "Ag", "Ag", "Ag", "Ag", "Ag", "Ag", "Ag", "Ag", "Ag", "Ag", "Ag", "Ag", "Ag", "Ag", "Ag", "Ag"], "cell": [[8.2096, 0.0, 0.0], [0.0, 9.178612, 0.0], [-2.086607, -0.99435, 21.018016]], "positions": [[4.088045, 8.308071, 16.62162], [6.140409, 0.953501, 17.228794], [4.086946, 2.747934, 18.254022], [4.086268, 0.056839, 19.22418], [6.142718, 1.870669, 20.080896], [6.139856, -0.876699, 21.00757], [2.067069, 1.964073, 0.945647], [4.135638, 3.777748, 1.785436], [4.122791, 1.031185, 2.750117], [2.060706, 2.812197, 3.993327], [2.064277, -0.039255, 4.428487], [4.090093, 1.860029, 15.320127], [6.157325, 3.596477, 14.00558], [2.049173, 0.828298, 13.432182], [4.101219, 2.61395, 12.383089], [4.106183, -0.079721, 11.415975], [2.049833, 1.728634, 10.548925], [4.100466, 3.542023, 9.650794], [4.104311, 0.839512, 8.698701], [6.158269, 2.643711, 7.711643], [2.05233, -0.126023, 7.057785], [4.176965, 1.698032, 5.821448], [6.141137, 3.70929, 16.617519], [-0.016057, 5.540806, 17.224396], [6.137907, 7.337234, 18.252544], [6.137917, 4.642915, 19.218092], [-0.018614, 6.461598, 20.070945], [-0.020114, 3.720294, 21.012644], [4.120281, 6.546993, 0.93374], [6.17059, 8.370336, 1.789037], [6.168363, 5.647728, 2.738966], [4.145915, 7.428324, 3.792186], [4.163933, 4.709543, 4.419386], [6.15077, 6.448549, 15.317117], [-0.00266, 8.187182, 14.020774], [4.1029, 5.416273, 13.417729], [6.156516, 7.199685, 12.385961], [6.156221, 4.512218, 11.39695], [4.101973, 6.32148, 10.53448], [6.157498, 8.130896, 9.652853], [6.157524, 5.451935, 8.67108], [-0.000977, 7.227554, 7.656712], [4.103407, 4.457506, 7.037037], [6.163862, 6.355264, 5.738045], [-0.015703, 8.314214, 16.630389], [2.038234, 0.953556, 17.233897], [-0.016386, 2.74386, 18.251272], [-0.018363, 0.055622, 19.234526], [2.030163, 1.870082, 20.082431], [2.030718, -0.876445, 21.006695], [6.170621, 1.959456, 0.944201], [-0.002664, 3.778572, 1.785496], [0.007106, 1.030094, 2.749108], [6.171196, 2.828738, 3.819559], [6.167382, 0.071758, 4.414814], [-0.003674, 1.854756, 15.312714], [2.047855, 3.598385, 14.009231], [6.15344, 0.83016, 13.442095], [-0.001171, 2.613552, 12.380132], [-0.004761, -0.080633, 11.417669], [6.156576, 1.7279, 10.55398], [0.002324, 3.543226, 9.647934], [-0.000736, 0.839653, 8.700202], [2.052613, 2.636435, 7.699019], [6.156916, -0.129206, 7.035511], [-0.061151, 1.698953, 5.821196], [2.035852, 3.713319, 16.618884], [4.089532, 5.539818, 17.21666], [2.038075, 7.334612, 18.251519], [2.03387, 4.641911, 19.219768], [4.086018, 6.463642, 20.07618], [4.085563, 3.713336, 21.003661], [0.011124, 6.546994, 0.933694], [2.067074, 8.347631, 1.775166], [2.06532, 5.68661, 2.767053], [-0.018335, 7.430622, 3.789842], [-0.037754, 4.714765, 4.418348], [2.039321, 6.443938, 15.314269], [4.102084, 8.180474, 14.013626], [-0.003977, 5.418325, 13.421821], [2.047298, 7.19855, 12.388039], [2.05055, 4.512181, 11.40291], [0.000609, 6.319718, 10.534665], [2.050156, 8.128989, 9.664741], [2.051395, 5.447066, 8.668733], [4.106772, 7.227594, 7.655688], [0.000261, 4.455869, 7.034091], [2.057723, 6.417833, 5.72388]]}}, {"cell": "Σ5(210) tilt boundary with one Sb", "site": "interstitial, 10 neighbours at 2.66–3.14 Å and the next at 3.77", "energy_from_the_grain_eV": 0.046, "k_mesh": [4, 4, 2], "energy_eV": -675639.9918779777, "stress_GPa": [[-0.1661, 0.0039, -0.0497], [0.0039, -0.5146, 0.1043], [-0.0497, 0.1043, -1.6248]], "total_site_moment_bohr_magnetons": 0.0, "start_made_by": "relaxation in the learned potential PET-OMat", "start_angstrom": {"symbols": ["Ag", "Ag", "Ag", "Ag", "Ag", "Ag", "Ag", "Ag", "Ag", "Ag", "Ag", "Ag", "Ag", "Ag", "Ag", "Ag", "Ag", "Ag", "Ag", "Ag", "Ag", "Ag", "Ag", "Ag", "Ag", "Ag", "Ag", "Ag", "Ag", "Ag", "Ag", "Ag", "Ag", "Ag", "Ag", "Ag", "Ag", "Ag", "Ag", "Ag", "Ag", "Ag", "Ag", "Ag", "Ag", "Ag", "Ag", "Ag", "Ag", "Ag", "Ag", "Ag", "Ag", "Ag", "Ag", "Ag", "Ag", "Ag", "Ag", "Ag", "Ag", "Ag", "Ag", "Ag", "Ag", "Ag", "Ag", "Ag", "Ag", "Ag", "Ag", "Ag", "Ag", "Ag", "Ag", "Ag", "Ag", "Ag", "Ag", "Ag", "Ag", "Ag", "Ag", "Ag", "Ag", "Ag", "Ag", "Ag", "Sb"], "cell": [[8.2096, 0.0, 0.0], [0.0, 9.178612, 0.0], [-2.086607, -0.99435, 21.018016]], "positions": [[4.134659, 7.965139, 16.747451], [6.142714, 0.706562, 17.174777], [4.130127, 2.475419, 18.315424], [4.126709, -0.218486, 19.337494], [6.140005, 1.602545, 20.146935], [6.141547, -1.137232, 21.130298], [2.062679, 1.71728, 1.018239], [4.121837, 3.541295, 1.855494], [4.114976, 0.84928, 2.810465], [2.066366, 2.640587, 3.830644], [2.073267, -0.125937, 4.449729], [4.149775, 2.049699, 15.190104], [6.158863, 3.950383, 13.996597], [2.056773, 1.243094, 12.977035], [4.106902, 3.009575, 12.25695], [4.153448, 0.193061, 11.385258], [2.0542, 2.069118, 10.356891], [4.096729, 3.84728, 9.564258], [4.113074, 1.126836, 8.628117], [6.160589, 2.918502, 7.540972], [2.054541, 0.129366, 7.053749], [4.108637, 1.767009, 5.70731], [6.144759, 3.475382, 16.620374], [-0.027339, 5.225501, 17.375846], [6.142746, 7.072411, 18.386285], [6.142137, 4.352622, 19.289537], [-0.019393, 6.189194, 20.164615], [-0.021646, 3.453991, 21.080764], [4.120675, 6.294663, 0.976098], [6.163213, 8.117237, 1.844658], [6.171234, 5.435518, 2.804289], [4.115691, 7.2225, 3.809886], [4.118745, 4.463449, 4.42681], [6.146405, 6.338647, 15.4768], [-0.544415, 8.465791, 14.112698], [4.076978, 5.743256, 13.390675], [6.152095, 7.38116, 12.16818], [6.158825, 4.7658, 11.329757], [4.066777, 6.604621, 10.472609], [6.15998, 8.411099, 9.571284], [6.162094, 5.729837, 8.646557], [0.002932, 7.503027, 7.591737], [4.113476, 4.758209, 7.011725], [6.165898, 6.385945, 5.71488], [-0.057149, 7.9665, 16.749953], [2.036513, 0.736844, 17.591495], [-0.054253, 2.47643, 18.317149], [-0.054147, -0.216758, 19.337667], [2.037364, 1.625024, 20.205904], [2.033915, -1.119719, 21.096527], [6.180207, 1.71418, 1.021764], [0.015009, 3.535063, 1.840511], [0.020391, 0.846467, 2.828217], [6.17064, 2.639311, 3.832173], [6.165125, -0.130006, 4.416991], [-0.06302, 2.047879, 15.192284], [2.048137, 3.821057, 13.990366], [6.152904, 1.332865, 13.149085], [-0.001822, 3.004472, 12.255424], [-0.047536, 0.19085, 11.39188], [6.159563, 2.041917, 10.382339], [0.012703, 3.84862, 9.561223], [-0.001588, 1.12674, 8.631569], [2.057602, 2.915835, 7.526414], [6.162856, 0.148116, 7.007173], [0.013304, 1.76936, 5.711219], [2.038736, 3.41701, 16.648816], [4.105309, 5.224099, 17.374461], [2.037696, 7.050345, 18.404314], [2.036591, 4.33742, 19.280165], [4.092262, 6.187121, 20.159736], [4.092986, 3.453994, 21.081571], [0.017223, 6.296965, 0.990854], [2.077651, 8.122609, 1.859196], [2.068678, 5.433569, 2.800689], [0.016054, 7.22886, 3.811886], [0.015265, 4.463096, 4.416034], [2.039648, 6.074702, 15.54932], [4.630709, 8.469665, 14.110006], [0.022826, 5.746188, 13.384019], [2.055324, 7.538161, 12.419769], [2.052513, 4.844863, 11.392567], [0.03961, 6.606231, 10.476296], [2.053147, 8.437809, 9.669346], [2.053612, 5.736208, 8.629826], [4.109856, 7.505322, 7.591204], [-0.000931, 4.754447, 7.003483], [2.059917, 6.376702, 5.711128], [2.041025, -0.349077, 15.10406]]}, "relaxed_by_dft_angstrom": {"symbols": ["Ag", "Ag", "Ag", "Ag", "Ag", "Ag", "Ag", "Ag", "Ag", "Ag", "Ag", "Ag", "Ag", "Ag", "Ag", "Ag", "Ag", "Ag", "Ag", "Ag", "Ag", "Ag", "Ag", "Ag", "Ag", "Ag", "Ag", "Ag", "Ag", "Ag", "Ag", "Ag", "Ag", "Ag", "Ag", "Ag", "Ag", "Ag", "Ag", "Ag", "Ag", "Ag", "Ag", "Ag", "Ag", "Ag", "Ag", "Ag", "Ag", "Ag", "Ag", "Ag", "Ag", "Ag", "Ag", "Ag", "Ag", "Ag", "Ag", "Ag", "Ag", "Ag", "Ag", "Ag", "Ag", "Ag", "Ag", "Ag", "Ag", "Ag", "Ag", "Ag", "Ag", "Ag", "Ag", "Ag", "Ag", "Ag", "Ag", "Ag", "Ag", "Ag", "Ag", "Ag", "Ag", "Ag", "Ag", "Ag", "Sb"], "cell": [[8.2096, 0.0, 0.0], [0.0, 9.178612, 0.0], [-2.086607, -0.99435, 21.018016]], "positions": [[4.131208, 7.961715, 16.747522], [6.143409, 0.703406, 17.186338], [4.13248, 2.476787, 18.327947], [4.126846, -0.223723, 19.342708], [6.141321, 1.600253, 20.156952], [6.141413, -1.139157, 21.131302], [2.060575, 1.715255, 1.027903], [4.121405, 3.541768, 1.861138], [4.114712, 0.850106, 2.821038], [2.066845, 2.641067, 3.84134], [2.073349, -0.132633, 4.4533], [4.152907, 2.036338, 15.190974], [6.157851, 3.935247, 14.000139], [2.054322, 1.246019, 12.943548], [4.109853, 3.006282, 12.250406], [4.148977, 0.185252, 11.377233], [2.054816, 2.070483, 10.33059], [4.097302, 3.849191, 9.558003], [4.115961, 1.133043, 8.620989], [6.160384, 2.931849, 7.518002], [2.055957, 0.145611, 7.050484], [4.111096, 1.773091, 5.70297], [6.142664, 3.47489, 16.621808], [-0.019209, 5.218414, 17.361343], [6.142836, 7.065175, 18.383192], [6.141787, 4.351829, 19.29244], [-0.018045, 6.184205, 20.160796], [-0.021974, 3.454246, 21.086695], [4.120219, 6.294437, 0.975732], [6.164421, 8.117043, 1.846126], [6.171173, 5.436438, 2.813812], [4.116048, 7.224169, 3.814678], [4.117178, 4.462546, 4.43253], [6.145074, 6.318767, 15.474757], [-0.543309, 8.450081, 14.116537], [4.075049, 5.731472, 13.393386], [6.152604, 7.376333, 12.167747], [6.159158, 4.764908, 11.326437], [4.06438, 6.601286, 10.471002], [6.157545, 8.411024, 9.571819], [6.161015, 5.741558, 8.644671], [0.00584, 7.518365, 7.579136], [4.11684, 4.775257, 7.009572], [6.166312, 6.398591, 5.713377], [-0.053725, 7.960744, 16.748894], [2.037482, 0.73798, 17.622267], [-0.056364, 2.478007, 18.324248], [-0.05385, -0.22298, 19.341815], [2.035644, 1.623261, 20.223809], [2.033869, -1.119407, 21.100346], [6.18144, 1.712443, 1.032556], [0.016233, 3.535653, 1.846128], [0.021324, 0.847587, 2.838402], [6.170507, 2.643177, 3.841867], [6.16679, -0.13246, 4.424736], [-0.06543, 2.035252, 15.198291], [2.048291, 3.811103, 13.99496], [6.154039, 1.315571, 13.141527], [-0.005444, 3.003026, 12.247024], [-0.043956, 0.184027, 11.382755], [6.158015, 2.04041, 10.373471], [0.010705, 3.850038, 9.555353], [-0.005446, 1.13228, 8.624199], [2.057664, 2.934661, 7.50172], [6.160617, 0.156629, 7.007723], [0.011781, 1.77528, 5.707471], [2.041599, 3.40956, 16.646164], [4.097301, 5.219458, 17.368982], [2.037287, 7.045314, 18.40134], [2.036376, 4.332078, 19.281073], [4.091735, 6.183717, 20.160907], [4.092953, 3.453395, 21.08946], [0.017386, 6.29517, 0.994523], [2.07817, 8.122943, 1.855272], [2.069977, 5.435674, 2.80783], [0.016857, 7.230858, 3.813583], [0.018096, 4.462316, 4.422957], [2.04437, 6.086685, 15.523482], [4.629797, 8.453765, 14.112498], [0.025625, 5.733668, 13.389371], [2.054486, 7.534164, 12.432131], [2.051989, 4.838954, 11.390935], [0.040451, 6.60281, 10.473667], [2.053665, 8.435148, 9.666033], [2.053442, 5.741801, 8.627207], [4.104999, 7.519679, 7.580936], [-0.004967, 4.771978, 7.002808], [2.060625, 6.388025, 5.713107], [2.039708, -0.290138, 15.114083]]}}, {"cell": "clean Σ9(221) tilt boundary", "dft_version": "0.2.0", "k_mesh": [4, 4, 2], "energy_eV": -729973.9654584253, "stress_GPa": [[0.9094, 0.0, -0.0], [0.0, -0.1898, 0.0012], [-0.0, 0.0012, -0.1653]], "total_site_moment_bohr_magnetons": 0.0, "start_made_by": "relaxation in the learned potential PET-OMat", "start_angstrom": {"symbols": ["Ag", "Ag", "Ag", "Ag", "Ag", "Ag", "Ag", "Ag", "Ag", "Ag", "Ag", "Ag", "Ag", "Ag", "Ag", "Ag", "Ag", "Ag", "Ag", "Ag", "Ag", "Ag", "Ag", "Ag", "Ag", "Ag", "Ag", "Ag", "Ag", "Ag", "Ag", "Ag", "Ag", "Ag", "Ag", "Ag", "Ag", "Ag", "Ag", "Ag", "Ag", "Ag", "Ag", "Ag", "Ag", "Ag", "Ag", "Ag", "Ag", "Ag", "Ag", "Ag", "Ag", "Ag", "Ag", "Ag", "Ag", "Ag", "Ag", "Ag", "Ag", "Ag", "Ag", "Ag", "Ag", "Ag", "Ag", "Ag", "Ag", "Ag", "Ag", "Ag", "Ag", "Ag", "Ag", "Ag", "Ag", "Ag", "Ag", "Ag", "Ag", "Ag", "Ag", "Ag", "Ag", "Ag", "Ag", "Ag", "Ag", "Ag", "Ag", "Ag", "Ag", "Ag", "Ag", "Ag"], "cell": [[8.707596, 0.0, -0.0], [-0.0, 8.707596, -0.0], [0.0, -0.87076, 22.539511]], "positions": [[0.721107, 5.164327, 16.982692], [2.172373, 0.85327, 18.207372], [0.721107, 3.188183, 18.85959], [2.172373, 5.669962, 19.395938], [0.721107, -0.659623, 20.12996], [2.172373, 1.745143, 20.911504], [0.721107, 4.210205, 21.51801], [2.172373, 6.636723, 22.15543], [0.721107, 1.18628, 0.41057], [2.172373, 3.612797, 1.04799], [0.721107, 6.07786, 1.654497], [2.172373, 8.482626, 2.43604], [0.721107, 2.153041, 3.170062], [2.172373, 4.634819, 3.706411], [0.721107, 6.969732, 4.358628], [2.172373, 2.658675, 5.583309], [2.172373, 7.520952, 16.382705], [0.721107, 1.277627, 15.784224], [2.172373, 3.648886, 15.05628], [0.721107, 6.07953, 14.312937], [2.172373, -0.187838, 13.683051], [0.721107, 2.218915, 13.018023], [2.172373, 4.634779, 12.289835], [0.721107, 7.057175, 11.613167], [2.172373, 0.765828, 10.952833], [0.721107, 3.188224, 10.276165], [2.172373, 5.604088, 9.547977], [0.721107, 8.010841, 8.882949], [2.172373, 1.743473, 8.253064], [0.721107, 4.174116, 7.50972], [2.172373, 6.545376, 6.781776], [0.721107, 0.302051, 6.183296], [3.623639, 5.164327, 16.982692], [5.074905, 0.85327, 18.207372], [3.623639, 3.188183, 18.85959], [5.074905, 5.669962, 19.395938], [3.623639, -0.659623, 20.12996], [5.074905, 1.745143, 20.911504], [3.623639, 4.210205, 21.51801], [5.074905, 6.636723, 22.15543], [3.623639, 1.18628, 0.41057], [5.074905, 3.612797, 1.04799], [3.623639, 6.07786, 1.654497], [5.074905, 8.482626, 2.43604], [3.623639, 2.153041, 3.170062], [5.074905, 4.634819, 3.706411], [3.623639, 6.969732, 4.358628], [5.074905, 2.658675, 5.583309], [5.074905, 7.520952, 16.382705], [3.623639, 1.277627, 15.784224], [5.074905, 3.648886, 15.05628], [3.623639, 6.07953, 14.312937], [5.074905, -0.187838, 13.683051], [3.623639, 2.218915, 13.018023], [5.074905, 4.634779, 12.289835], [3.623639, 7.057175, 11.613167], [5.074905, 0.765828, 10.952833], [3.623639, 3.188224, 10.276165], [5.074905, 5.604088, 9.547977], [3.623639, 8.010841, 8.882949], [5.074905, 1.743473, 8.253064], [3.623639, 4.174116, 7.50972], [5.074905, 6.545376, 6.781776], [3.623639, 0.302051, 6.183296], [6.526171, 5.164327, 16.982692], [7.977437, 0.85327, 18.207372], [6.526171, 3.188183, 18.85959], [7.977437, 5.669962, 19.395938], [6.526171, -0.659623, 20.12996], [7.977437, 1.745143, 20.911504], [6.526171, 4.210205, 21.51801], [7.977437, 6.636723, 22.15543], [6.526171, 1.18628, 0.41057], [7.977437, 3.612797, 1.04799], [6.526171, 6.07786, 1.654497], [7.977437, 8.482626, 2.43604], [6.526171, 2.153041, 3.170062], [7.977437, 4.634819, 3.706411], [6.526171, 6.969732, 4.358628], [7.977437, 2.658675, 5.583309], [7.977437, 7.520952, 16.382705], [6.526171, 1.277627, 15.784224], [7.977437, 3.648886, 15.05628], [6.526171, 6.07953, 14.312937], [7.977437, -0.187838, 13.683051], [6.526171, 2.218915, 13.018023], [7.977437, 4.634779, 12.289835], [6.526171, 7.057175, 11.613167], [7.977437, 0.765828, 10.952833], [6.526171, 3.188224, 10.276165], [7.977437, 5.604088, 9.547977], [6.526171, 8.010841, 8.882949], [7.977437, 1.743473, 8.253064], [6.526171, 4.174116, 7.50972], [7.977437, 6.545376, 6.781776], [6.526171, 0.302051, 6.183296]]}, "relaxed_by_dft_angstrom": {"symbols": ["Ag", "Ag", "Ag", "Ag", "Ag", "Ag", "Ag", "Ag", "Ag", "Ag", "Ag", "Ag", "Ag", "Ag", "Ag", "Ag", "Ag", "Ag", "Ag", "Ag", "Ag", "Ag", "Ag", "Ag", "Ag", "Ag", "Ag", "Ag", "Ag", "Ag", "Ag", "Ag", "Ag", "Ag", "Ag", "Ag", "Ag", "Ag", "Ag", "Ag", "Ag", "Ag", "Ag", "Ag", "Ag", "Ag", "Ag", "Ag", "Ag", "Ag", "Ag", "Ag", "Ag", "Ag", "Ag", "Ag", "Ag", "Ag", "Ag", "Ag", "Ag", "Ag", "Ag", "Ag", "Ag", "Ag", "Ag", "Ag", "Ag", "Ag", "Ag", "Ag", "Ag", "Ag", "Ag", "Ag", "Ag", "Ag", "Ag", "Ag", "Ag", "Ag", "Ag", "Ag", "Ag", "Ag", "Ag", "Ag", "Ag", "Ag", "Ag", "Ag", "Ag", "Ag", "Ag", "Ag"], "cell": [[8.707596, 0.0, 0.0], [0.0, 8.707596, 0.0], [0.0, -0.87076, 22.539511]], "positions": [[0.721107, 5.164327, 16.982692], [2.172373, 0.85327, 18.207372], [0.721107, 3.188183, 18.85959], [2.172373, 5.669962, 19.395938], [0.721107, -0.659623, 20.12996], [2.172373, 1.745143, 20.911504], [0.721107, 4.210205, 21.51801], [2.172373, 6.636723, 22.15543], [0.721107, 1.18628, 0.41057], [2.172373, 3.612797, 1.04799], [0.721107, 6.07786, 1.654497], [2.172373, 8.482626, 2.43604], [0.721107, 2.153041, 3.170062], [2.172373, 4.634819, 3.706411], [0.721107, 6.969732, 4.358628], [2.172373, 2.658675, 5.583309], [2.172373, 7.520952, 16.382705], [0.721107, 1.277627, 15.784224], [2.172373, 3.648886, 15.05628], [0.721107, 6.07953, 14.312937], [2.172373, -0.187838, 13.683051], [0.721107, 2.218915, 13.018023], [2.172373, 4.634779, 12.289835], [0.721107, 7.057175, 11.613167], [2.172373, 0.765828, 10.952833], [0.721107, 3.188224, 10.276165], [2.172373, 5.604088, 9.547977], [0.721107, 8.010841, 8.882949], [2.172373, 1.743473, 8.253064], [0.721107, 4.174116, 7.50972], [2.172373, 6.545376, 6.781776], [0.721107, 0.302051, 6.183296], [3.623639, 5.164327, 16.982692], [5.074905, 0.85327, 18.207372], [3.623639, 3.188183, 18.85959], [5.074905, 5.669962, 19.395938], [3.623639, -0.659623, 20.12996], [5.074905, 1.745143, 20.911504], [3.623639, 4.210205, 21.51801], [5.074905, 6.636723, 22.15543], [3.623639, 1.18628, 0.41057], [5.074905, 3.612797, 1.04799], [3.623639, 6.07786, 1.654497], [5.074905, 8.482626, 2.43604], [3.623639, 2.153041, 3.170062], [5.074905, 4.634819, 3.706411], [3.623639, 6.969732, 4.358628], [5.074905, 2.658675, 5.583309], [5.074905, 7.520952, 16.382705], [3.623639, 1.277627, 15.784224], [5.074905, 3.648886, 15.05628], [3.623639, 6.07953, 14.312937], [5.074905, -0.187838, 13.683051], [3.623639, 2.218915, 13.018023], [5.074905, 4.634779, 12.289835], [3.623639, 7.057175, 11.613167], [5.074905, 0.765828, 10.952833], [3.623639, 3.188224, 10.276165], [5.074905, 5.604088, 9.547977], [3.623639, 8.010841, 8.882949], [5.074905, 1.743473, 8.253064], [3.623639, 4.174116, 7.50972], [5.074905, 6.545376, 6.781776], [3.623639, 0.302051, 6.183296], [6.526171, 5.164327, 16.982692], [7.977437, 0.85327, 18.207372], [6.526171, 3.188183, 18.85959], [7.977437, 5.669962, 19.395938], [6.526171, -0.659623, 20.12996], [7.977437, 1.745143, 20.911504], [6.526171, 4.210205, 21.51801], [7.977437, 6.636723, 22.15543], [6.526171, 1.18628, 0.41057], [7.977437, 3.612797, 1.04799], [6.526171, 6.07786, 1.654497], [7.977437, 8.482626, 2.43604], [6.526171, 2.153041, 3.170062], [7.977437, 4.634819, 3.706411], [6.526171, 6.969732, 4.358628], [7.977437, 2.658675, 5.583309], [7.977437, 7.520952, 16.382705], [6.526171, 1.277627, 15.784224], [7.977437, 3.648886, 15.05628], [6.526171, 6.07953, 14.312937], [7.977437, -0.187838, 13.683051], [6.526171, 2.218915, 13.018023], [7.977437, 4.634779, 12.289835], [6.526171, 7.057175, 11.613167], [7.977437, 0.765828, 10.952833], [6.526171, 3.188224, 10.276165], [7.977437, 5.604088, 9.547977], [6.526171, 8.010841, 8.882949], [7.977437, 1.743473, 8.253064], [6.526171, 4.174116, 7.50972], [7.977437, 6.545376, 6.781776], [6.526171, 0.302051, 6.183296]]}}, {"cell": "Σ9(221) tilt boundary with one Sb", "site": "in place of one Ag, 0.0 Å from site 1, with like sites only 2.90 Å apart, 10 neighbours at 2.78–2.95 Å and the next at 4.01", "energy_from_the_grain_eV": -0.115, "k_mesh": [4, 4, 2], "energy_eV": -728869.036533422, "stress_GPa": [[0.3508, -0.0, -0.0], [-0.0, -0.5858, 0.0319], [-0.0, 0.0319, -0.6208]], "total_site_moment_bohr_magnetons": 0.0, "start_made_by": "relaxation in the learned potential PET-OMat", "start_angstrom": {"symbols": ["Ag", "Ag", "Ag", "Ag", "Ag", "Ag", "Ag", "Ag", "Ag", "Ag", "Ag", "Ag", "Ag", "Ag", "Ag", "Ag", "Ag", "Ag", "Ag", "Ag", "Ag", "Ag", "Ag", "Ag", "Ag", "Ag", "Ag", "Ag", "Ag", "Ag", "Ag", "Ag", "Ag", "Ag", "Ag", "Ag", "Ag", "Ag", "Ag", "Ag", "Ag", "Ag", "Ag", "Ag", "Ag", "Ag", "Ag", "Ag", "Ag", "Ag", "Ag", "Ag", "Ag", "Ag", "Ag", "Ag", "Ag", "Ag", "Ag", "Ag", "Ag", "Ag", "Ag", "Ag", "Ag", "Ag", "Ag", "Ag", "Ag", "Ag", "Ag", "Ag", "Ag", "Ag", "Ag", "Ag", "Ag", "Ag", "Sb", "Ag", "Ag", "Ag", "Ag", "Ag", "Ag", "Ag", "Ag", "Ag", "Ag", "Ag", "Ag", "Ag", "Ag", "Ag", "Ag", "Ag"], "cell": [[8.707596, 0.0, 0.0], [0.0, 8.707596, 0.0], [0.0, -0.87076, 22.539511]], "positions": [[0.72336, 5.168353, 16.984403], [2.173317, 0.867091, 18.203489], [0.723061, 3.193983, 18.857833], [2.173317, 5.669435, 19.395411], [0.723368, -0.657617, 20.113], [2.173317, 1.744219, 20.907571], [0.721752, 4.206018, 21.51333], [2.173317, 6.639441, 22.13959], [0.723294, 1.185854, 0.396188], [2.173317, 3.605987, 1.043003], [0.73176, 6.075607, 1.638004], [2.173317, 8.493065, 2.421965], [0.72025, 2.150732, 3.177396], [2.173317, 4.628453, 3.690962], [0.766646, 6.980444, 4.365961], [2.173317, 2.679088, 5.591047], [2.173317, 7.524825, 16.394948], [0.722895, 1.281773, 15.786549], [2.173317, 3.654882, 15.064738], [0.723089, 6.085108, 14.322342], [2.173317, -0.182926, 13.695761], [0.72375, 2.226105, 13.03227], [2.173317, 4.641744, 12.301691], [0.722108, 7.06442, 11.629228], [2.173317, 0.77272, 10.96917], [0.721425, 3.195205, 10.295545], [2.173317, 5.612335, 9.566987], [0.721209, 8.024823, 8.908761], [2.173317, 1.761992, 8.275493], [0.722606, 4.175537, 7.528031], [2.173317, 6.551724, 6.811524], [0.740936, 0.31778, 6.208977], [3.623274, 5.168353, 16.984403], [5.073879, 0.862592, 18.200221], [3.623573, 3.193983, 18.857833], [5.07515, 5.671691, 19.388642], [3.623266, -0.657617, 20.113], [5.073782, 1.7445, 20.895037], [3.624882, 4.206018, 21.51333], [5.072437, 6.637619, 22.13254], [3.62334, 1.185854, 0.396188], [5.070263, 3.597139, 1.037336], [3.614874, 6.075607, 1.638004], [5.06177, 8.496675, 2.387834], [3.626384, 2.150732, 3.177396], [5.059466, 4.616881, 3.696444], [3.579988, 6.980444, 4.365961], [5.07689, 2.660811, 5.594906], [5.07508, 7.523252, 16.390728], [3.62374, 1.281773, 15.786549], [5.075313, 3.65382, 15.065133], [3.623545, 6.085108, 14.322342], [5.075232, -0.183006, 13.697294], [3.622884, 2.226105, 13.03227], [5.075496, 4.641136, 12.304404], [3.624526, 7.06442, 11.629228], [5.074656, 0.776733, 10.978335], [3.625209, 3.195205, 10.295545], [5.075322, 5.607338, 9.57055], [3.625426, 8.024823, 8.908761], [5.072107, 1.750938, 8.276003], [3.624028, 4.175537, 7.528031], [5.049575, 6.549602, 6.848181], [3.605698, 0.31778, 6.208977], [6.527115, 5.17031, 16.982511], [7.980351, 0.862592, 18.200221], [6.527115, 3.190253, 18.845393], [7.97908, 5.671691, 19.388642], [6.527115, -0.659627, 20.107303], [7.980448, 1.7445, 20.895037], [6.527115, 4.198396, 21.49153], [7.981793, 6.637619, 22.13254], [6.527115, 1.189515, 0.37749], [7.983967, 3.597139, 1.037336], [6.527115, 6.042593, 1.576919], [7.99246, 8.496675, 2.387834], [6.527115, 2.161497, 3.161802], [7.994764, 4.616881, 3.696444], [6.527115, 6.996065, 4.36383], [7.97734, 2.660811, 5.594906], [7.97915, 7.523252, 16.390728], [6.527115, 1.281107, 15.788334], [7.978917, 3.65382, 15.065133], [6.527115, 6.085037, 14.324051], [7.978998, -0.183006, 13.697294], [6.527115, 2.225413, 13.036125], [7.978734, 4.641136, 12.304404], [6.527115, 7.062026, 11.636537], [7.979574, 0.776733, 10.978335], [6.527115, 3.192574, 10.299079], [7.978908, 5.607338, 9.57055], [6.527115, 8.019425, 8.931074], [7.982123, 1.750938, 8.276003], [6.527115, 4.171232, 7.536886], [8.004655, 6.549602, 6.848181], [6.527115, 0.324599, 6.261765]]}, "relaxed_by_dft_angstrom": {"symbols": ["Ag", "Ag", "Ag", "Ag", "Ag", "Ag", "Ag", "Ag", "Ag", "Ag", "Ag", "Ag", "Ag", "Ag", "Ag", "Ag", "Ag", "Ag", "Ag", "Ag", "Ag", "Ag", "Ag", "Ag", "Ag", "Ag", "Ag", "Ag", "Ag", "Ag", "Ag", "Ag", "Ag", "Ag", "Ag", "Ag", "Ag", "Ag", "Ag", "Ag", "Ag", "Ag", "Ag", "Ag", "Ag", "Ag", "Ag", "Ag", "Ag", "Ag", "Ag", "Ag", "Ag", "Ag", "Ag", "Ag", "Ag", "Ag", "Ag", "Ag", "Ag", "Ag", "Ag", "Ag", "Ag", "Ag", "Ag", "Ag", "Ag", "Ag", "Ag", "Ag", "Ag", "Ag", "Ag", "Ag", "Ag", "Ag", "Sb", "Ag", "Ag", "Ag", "Ag", "Ag", "Ag", "Ag", "Ag", "Ag", "Ag", "Ag", "Ag", "Ag", "Ag", "Ag", "Ag", "Ag"], "cell": [[8.707596, 0.0, 0.0], [0.0, 8.707596, 0.0], [0.0, -0.87076, 22.539511]], "positions": [[0.72336, 5.168353, 16.984403], [2.173317, 0.867091, 18.203489], [0.723061, 3.193983, 18.857833], [2.173317, 5.669435, 19.395411], [0.723368, -0.657617, 20.113], [2.173317, 1.744219, 20.907571], [0.721752, 4.206018, 21.51333], [2.173317, 6.639441, 22.13959], [0.723294, 1.185854, 0.396188], [2.173317, 3.605987, 1.043003], [0.73176, 6.075607, 1.638004], [2.173317, 8.493065, 2.421965], [0.72025, 2.150732, 3.177396], [2.173317, 4.628453, 3.690962], [0.766646, 6.980444, 4.365961], [2.173317, 2.679088, 5.591047], [2.173317, 7.524825, 16.394948], [0.722895, 1.281773, 15.786549], [2.173317, 3.654882, 15.064738], [0.723089, 6.085108, 14.322342], [2.173317, -0.182926, 13.695761], [0.72375, 2.226105, 13.03227], [2.173317, 4.641744, 12.301691], [0.722108, 7.06442, 11.629228], [2.173317, 0.77272, 10.96917], [0.721425, 3.195205, 10.295545], [2.173317, 5.612335, 9.566987], [0.721209, 8.024823, 8.908761], [2.173317, 1.761992, 8.275493], [0.722606, 4.175537, 7.528031], [2.173317, 6.551724, 6.811524], [0.740936, 0.31778, 6.208977], [3.623274, 5.168353, 16.984403], [5.073879, 0.862592, 18.200221], [3.623573, 3.193983, 18.857833], [5.07515, 5.671691, 19.388642], [3.623266, -0.657617, 20.113], [5.073782, 1.7445, 20.895037], [3.624882, 4.206018, 21.51333], [5.072437, 6.637619, 22.13254], [3.62334, 1.185854, 0.396188], [5.070263, 3.597139, 1.037336], [3.614874, 6.075607, 1.638004], [5.06177, 8.496675, 2.387834], [3.626384, 2.150732, 3.177396], [5.059466, 4.616881, 3.696444], [3.579988, 6.980444, 4.365961], [5.07689, 2.660811, 5.594906], [5.07508, 7.523252, 16.390728], [3.62374, 1.281773, 15.786549], [5.075313, 3.65382, 15.065133], [3.623545, 6.085108, 14.322342], [5.075232, -0.183006, 13.697294], [3.622884, 2.226105, 13.03227], [5.075496, 4.641136, 12.304404], [3.624526, 7.06442, 11.629228], [5.074656, 0.776733, 10.978335], [3.625209, 3.195205, 10.295545], [5.075322, 5.607338, 9.57055], [3.625426, 8.024823, 8.908761], [5.072107, 1.750938, 8.276003], [3.624028, 4.175537, 7.528031], [5.049575, 6.549602, 6.848181], [3.605698, 0.31778, 6.208977], [6.527115, 5.17031, 16.982511], [7.980351, 0.862592, 18.200221], [6.527115, 3.190253, 18.845393], [7.97908, 5.671691, 19.388642], [6.527115, -0.659627, 20.107303], [7.980448, 1.7445, 20.895037], [6.527115, 4.198396, 21.49153], [7.981793, 6.637619, 22.13254], [6.527115, 1.189515, 0.37749], [7.983967, 3.597139, 1.037336], [6.527115, 6.042593, 1.576919], [7.99246, 8.496675, 2.387834], [6.527115, 2.161497, 3.161802], [7.994764, 4.616881, 3.696444], [6.527115, 6.996065, 4.36383], [7.97734, 2.660811, 5.594906], [7.97915, 7.523252, 16.390728], [6.527115, 1.281107, 15.788334], [7.978917, 3.65382, 15.065133], [6.527115, 6.085037, 14.324051], [7.978998, -0.183006, 13.697294], [6.527115, 2.225413, 13.036125], [7.978734, 4.641136, 12.304404], [6.527115, 7.062026, 11.636537], [7.979574, 0.776733, 10.978335], [6.527115, 3.192574, 10.299079], [7.978908, 5.607338, 9.57055], [6.527115, 8.019425, 8.931074], [7.982123, 1.750938, 8.276003], [6.527115, 4.171232, 7.536886], [8.004655, 6.549602, 6.848181], [6.527115, 0.324599, 6.261765]]}}, {"cell": "Σ9(221) tilt boundary with one Sb", "site": "in place of one Ag, 0.1 Å from site 4, with like sites only 2.90 Å apart, 11 neighbours at 2.88–3.04 Å and the next at 3.54", "energy_from_the_grain_eV": -0.09, "k_mesh": [4, 4, 2], "energy_eV": -728869.0192637199, "stress_GPa": [[0.3311, -0.0, -0.0], [-0.0, -0.5801, 0.1196], [-0.0, 0.1196, -0.37]], "total_site_moment_bohr_magnetons": 0.0, "start_made_by": "relaxation in the learned potential PET-OMat", "start_angstrom": {"symbols": ["Ag", "Ag", "Ag", "Ag", "Ag", "Ag", "Ag", "Ag", "Ag", "Ag", "Ag", "Ag", "Ag", "Ag", "Ag", "Ag", "Ag", "Sb", "Ag", "Ag", "Ag", "Ag", "Ag", "Ag", "Ag", "Ag", "Ag", "Ag", "Ag", "Ag", "Ag", "Ag", "Ag", "Ag", "Ag", "Ag", "Ag", "Ag", "Ag", "Ag", "Ag", "Ag", "Ag", "Ag", "Ag", "Ag", "Ag", "Ag", "Ag", "Ag", "Ag", "Ag", "Ag", "Ag", "Ag", "Ag", "Ag", "Ag", "Ag", "Ag", "Ag", "Ag", "Ag", "Ag", "Ag", "Ag", "Ag", "Ag", "Ag", "Ag", "Ag", "Ag", "Ag", "Ag", "Ag", "Ag", "Ag", "Ag", "Ag", "Ag", "Ag", "Ag", "Ag", "Ag", "Ag", "Ag", "Ag", "Ag", "Ag", "Ag", "Ag", "Ag", "Ag", "Ag", "Ag", "Ag"], "cell": [[8.707596, 0.0, 0.0], [0.0, 8.707596, 0.0], [0.0, -0.87076, 22.539511]], "positions": [[0.722051, 5.162029, 16.989917], [2.202813, 0.821351, 18.275837], [0.722051, 3.188312, 18.896561], [2.174989, 5.674736, 19.394344], [0.722051, -0.675575, 20.167959], [2.174336, 1.740812, 20.940016], [0.722051, 4.212685, 21.532661], [2.174162, 6.625794, 22.179466], [0.722051, 1.180262, 0.432942], [2.173031, 3.609827, 1.062312], [0.722051, 6.0728, 1.66906], [2.174019, 8.478805, 2.452448], [0.722051, 2.147621, 3.18391], [2.173128, 4.632608, 3.713976], [0.722051, 6.96387, 4.365287], [2.174962, 2.663991, 5.587474], [2.201946, 7.492523, 16.400828], [0.722051, 1.364352, 15.879564], [2.193756, 3.705782, 15.01012], [0.722051, 6.102216, 14.307495], [2.178455, -0.182507, 13.660391], [0.722051, 2.241596, 12.943611], [2.174084, 4.657585, 12.273054], [0.722051, 7.072001, 11.597267], [2.177221, 0.774431, 10.933575], [0.722051, 3.206749, 10.252219], [2.174414, 5.618616, 9.539092], [0.722051, 8.022541, 8.869313], [2.174036, 1.750511, 8.245176], [0.722051, 4.184538, 7.502511], [2.173293, 6.552895, 6.78187], [0.722051, 0.308812, 6.170726], [3.630684, 5.147486, 16.986683], [5.075849, 0.832147, 18.239622], [3.627329, 3.184608, 18.876915], [5.075849, 5.665121, 19.403535], [3.627394, -0.676974, 20.168231], [5.075849, 1.739826, 20.93068], [3.623923, 4.208792, 21.528831], [5.075849, 6.624808, 22.178556], [3.626839, 1.17987, 0.431796], [5.075849, 3.61107, 1.057361], [3.624813, 6.07176, 1.668735], [5.075849, 8.477894, 2.454407], [3.625327, 2.149462, 3.180608], [5.075849, 4.631179, 3.713473], [3.624959, 6.96362, 4.366877], [5.075849, 2.663076, 5.58955], [5.075849, 7.519747, 16.39219], [3.664201, 1.294795, 15.80071], [5.075849, 3.664863, 15.03248], [3.628231, 6.098878, 14.30873], [5.075849, -0.172936, 13.685117], [3.633152, 2.231844, 12.995004], [5.075849, 4.656085, 12.278845], [3.624802, 7.075155, 11.608704], [5.075849, 0.774115, 10.942231], [3.625251, 3.201846, 10.266445], [5.075849, 5.617513, 9.547947], [3.62566, 8.019648, 8.874634], [5.075849, 1.750361, 8.250519], [3.624912, 4.183515, 7.508173], [5.075849, 6.551012, 6.785115], [3.625501, 0.306681, 6.176022], [6.521014, 5.147486, 16.986683], [7.948885, 0.821351, 18.275837], [6.524369, 3.184608, 18.876915], [7.976709, 5.674736, 19.394344], [6.524305, -0.676974, 20.168231], [7.977362, 1.740812, 20.940016], [6.527775, 4.208792, 21.528831], [7.977536, 6.625794, 22.179466], [6.52486, 1.17987, 0.431796], [7.978667, 3.609827, 1.062312], [6.526886, 6.07176, 1.668735], [7.977679, 8.478805, 2.452448], [6.526371, 2.149462, 3.180608], [7.978571, 4.632608, 3.713976], [6.526739, 6.96362, 4.366877], [7.976736, 2.663991, 5.587474], [7.949753, 7.492523, 16.400828], [6.487497, 1.294795, 15.80071], [7.957942, 3.705782, 15.01012], [6.523467, 6.098878, 14.30873], [7.973243, -0.182507, 13.660391], [6.518546, 2.231844, 12.995004], [7.977615, 4.657585, 12.273054], [6.526896, 7.075155, 11.608704], [7.974478, 0.774431, 10.933575], [6.526447, 3.201846, 10.266445], [7.977284, 5.618616, 9.539092], [6.526038, 8.019648, 8.874634], [7.977662, 1.750511, 8.245176], [6.526786, 4.183515, 7.508173], [7.978405, 6.552895, 6.78187], [6.526197, 0.306681, 6.176022]]}, "relaxed_by_dft_angstrom": {"symbols": ["Ag", "Ag", "Ag", "Ag", "Ag", "Ag", "Ag", "Ag", "Ag", "Ag", "Ag", "Ag", "Ag", "Ag", "Ag", "Ag", "Ag", "Sb", "Ag", "Ag", "Ag", "Ag", "Ag", "Ag", "Ag", "Ag", "Ag", "Ag", "Ag", "Ag", "Ag", "Ag", "Ag", "Ag", "Ag", "Ag", "Ag", "Ag", "Ag", "Ag", "Ag", "Ag", "Ag", "Ag", "Ag", "Ag", "Ag", "Ag", "Ag", "Ag", "Ag", "Ag", "Ag", "Ag", "Ag", "Ag", "Ag", "Ag", "Ag", "Ag", "Ag", "Ag", "Ag", "Ag", "Ag", "Ag", "Ag", "Ag", "Ag", "Ag", "Ag", "Ag", "Ag", "Ag", "Ag", "Ag", "Ag", "Ag", "Ag", "Ag", "Ag", "Ag", "Ag", "Ag", "Ag", "Ag", "Ag", "Ag", "Ag", "Ag", "Ag", "Ag", "Ag", "Ag", "Ag", "Ag"], "cell": [[8.707596, 0.0, 0.0], [0.0, 8.707596, 0.0], [0.0, -0.87076, 22.539511]], "positions": [[0.722051, 5.168878, 16.991708], [2.204286, 0.820091, 18.269385], [0.722051, 3.189958, 18.883855], [2.174742, 5.681454, 19.39338], [0.722051, -0.677158, 20.164698], [2.174027, 1.742836, 20.932559], [0.722051, 4.212612, 21.527224], [2.174223, 6.626842, 22.186428], [0.722051, 1.181526, 0.429923], [2.174497, 3.606079, 1.066119], [0.722051, 6.067107, 1.671992], [2.173829, 8.482404, 2.457349], [0.722051, 2.137574, 3.192806], [2.174372, 4.628905, 3.722003], [0.722051, 6.959697, 4.361921], [2.177377, 2.665709, 5.590683], [2.20239, 7.494326, 16.402837], [0.722051, 1.352691, 15.853807], [2.196557, 3.705279, 15.026309], [0.722051, 6.100704, 14.31062], [2.177955, -0.183908, 13.665039], [0.722051, 2.2454, 12.954433], [2.174532, 4.651611, 12.280469], [0.722051, 7.069648, 11.594789], [2.174703, 0.777771, 10.937692], [0.722051, 3.208282, 10.252325], [2.174133, 5.617932, 9.539993], [0.722051, 8.022641, 8.861725], [2.174228, 1.747943, 8.241848], [0.722051, 4.188401, 7.494913], [2.173038, 6.552315, 6.778764], [0.722051, 0.310745, 6.151922], [3.635615, 5.160486, 16.990561], [5.075849, 0.834384, 18.240679], [3.627242, 3.18823, 18.865639], [5.075849, 5.67128, 19.408216], [3.626297, -0.679227, 20.159621], [5.075849, 1.742267, 20.922617], [3.623816, 4.209573, 21.523333], [5.075849, 6.629124, 22.184726], [3.627133, 1.18138, 0.426293], [5.075849, 3.610647, 1.059685], [3.62554, 6.068168, 1.67163], [5.075849, 8.480756, 2.459116], [3.626035, 2.138657, 3.187251], [5.075849, 4.625955, 3.720848], [3.626082, 6.959912, 4.365736], [5.075849, 2.662578, 5.592708], [5.075849, 7.525764, 16.397065], [3.668053, 1.297145, 15.803777], [5.075849, 3.663284, 15.043362], [3.627803, 6.095683, 14.309883], [5.075849, -0.175198, 13.690216], [3.631781, 2.230985, 13.000647], [5.075849, 4.646962, 12.283784], [3.623158, 7.075038, 11.61069], [5.075849, 0.77664, 10.947215], [3.625499, 3.202433, 10.261595], [5.075849, 5.618888, 9.552356], [3.625753, 8.021759, 8.871074], [5.075849, 1.747782, 8.24814], [3.625728, 4.190063, 7.501758], [5.075849, 6.549955, 6.783887], [3.625296, 0.30633, 6.161408], [6.516083, 5.160486, 16.990561], [7.947412, 0.820091, 18.269385], [6.524456, 3.18823, 18.865639], [7.976957, 5.681454, 19.39338], [6.525401, -0.679227, 20.159621], [7.977671, 1.742836, 20.932559], [6.527882, 4.209573, 21.523333], [7.977476, 6.626842, 22.186428], [6.524565, 1.18138, 0.426293], [7.977201, 3.606079, 1.066119], [6.526158, 6.068168, 1.67163], [7.977869, 8.482404, 2.457349], [6.525663, 2.138657, 3.187251], [7.977326, 4.628905, 3.722003], [6.525617, 6.959912, 4.365736], [7.974321, 2.665709, 5.590683], [7.949308, 7.494326, 16.402837], [6.483645, 1.297145, 15.803777], [7.955141, 3.705279, 15.026309], [6.523895, 6.095683, 14.309883], [7.973743, -0.183908, 13.665039], [6.519917, 2.230985, 13.000647], [7.977166, 4.651611, 12.280469], [6.52854, 7.075038, 11.61069], [7.976995, 0.777771, 10.937692], [6.526199, 3.202433, 10.261595], [7.977565, 5.617932, 9.539993], [6.525945, 8.021759, 8.871074], [7.97747, 1.747943, 8.241848], [6.52597, 4.190063, 7.501758], [7.97866, 6.552315, 6.778764], [6.526402, 0.30633, 6.161408]]}}, {"cell": "Σ9(221) tilt boundary with one Sb", "site": "in place of one Ag, 0.0 Å from site 2, with like sites only 2.90 Å apart, 10 neighbours at 2.75–3.02 Å and the next at 3.63", "energy_from_the_grain_eV": -0.074, "k_mesh": [4, 4, 2], "energy_eV": -728869.003637405, "stress_GPa": [[0.3976, -0.0, -0.0], [-0.0, -0.6362, 0.0291], [-0.0, 0.0291, -0.3843]], "total_site_moment_bohr_magnetons": 0.0, "start_made_by": "relaxation in the learned potential PET-OMat", "start_angstrom": {"symbols": ["Ag", "Ag", "Ag", "Ag", "Ag", "Ag", "Ag", "Ag", "Ag", "Ag", "Ag", "Ag", "Ag", "Ag", "Ag", "Ag", "Ag", "Ag", "Ag", "Ag", "Ag", "Ag", "Ag", "Ag", "Ag", "Ag", "Ag", "Ag", "Ag", "Ag", "Ag", "Ag", "Ag", "Ag", "Ag", "Ag", "Ag", "Ag", "Ag", "Ag", "Ag", "Ag", "Ag", "Ag", "Ag", "Ag", "Ag", "Ag", "Ag", "Ag", "Ag", "Ag", "Ag", "Ag", "Ag", "Ag", "Ag", "Ag", "Ag", "Ag", "Ag", "Ag", "Ag", "Ag", "Ag", "Ag", "Sb", "Ag", "Ag", "Ag", "Ag", "Ag", "Ag", "Ag", "Ag", "Ag", "Ag", "Ag", "Ag", "Ag", "Ag", "Ag", "Ag", "Ag", "Ag", "Ag", "Ag", "Ag", "Ag", "Ag", "Ag", "Ag", "Ag", "Ag", "Ag", "Ag"], "cell": [[8.707596, 0.0, 0.0], [0.0, 8.707596, 0.0], [0.0, -0.87076, 22.539511]], "positions": [[0.740281, 5.170009, 16.970027], [2.173317, 0.829258, 18.215741], [0.764715, 3.188231, 18.856733], [2.173317, 5.689052, 19.398773], [0.731697, -0.642674, 20.175007], [2.173317, 1.757131, 20.92947], [0.724549, 4.237216, 21.521414], [2.173317, 6.644963, 22.183757], [0.72406, 1.197713, 0.440937], [2.173317, 3.630836, 1.052031], [0.719446, 6.08521, 1.670371], [2.173317, 8.486988, 2.455462], [0.724157, 2.159941, 3.184393], [2.173317, 4.637527, 3.71315], [0.72335, 6.968701, 4.37075], [2.173317, 2.665836, 5.592988], [2.173317, 7.531537, 16.363695], [0.72203, 1.277267, 15.781617], [2.173317, 3.641593, 15.050407], [0.723125, 6.075223, 14.302208], [2.173317, -0.192194, 13.673424], [0.724221, 2.214186, 13.011444], [2.173317, 4.630854, 12.283913], [0.721045, 7.055143, 11.609107], [2.173317, 0.763823, 10.950074], [0.72244, 3.186752, 10.273442], [2.173317, 5.605072, 9.54923], [0.722262, 8.011588, 8.882992], [2.173317, 1.742871, 8.255014], [0.722211, 4.177093, 7.514995], [2.173317, 6.54735, 6.788439], [0.722743, 0.305305, 6.184607], [3.606353, 5.170009, 16.970027], [5.045819, 0.797341, 18.213169], [3.581919, 3.188231, 18.856733], [5.045738, 5.769476, 19.376459], [3.614937, -0.642674, 20.175007], [5.050494, 1.745685, 20.961642], [3.622085, 4.237216, 21.521414], [5.073322, 6.648076, 22.183474], [3.622574, 1.197713, 0.440937], [5.07448, 3.6301, 1.071231], [3.627188, 6.08521, 1.670371], [5.075348, 8.490179, 2.463179], [3.622477, 2.159941, 3.184393], [5.076581, 4.640152, 3.725482], [3.623285, 6.968701, 4.37075], [5.074318, 2.661793, 5.593221], [5.074548, 7.508619, 16.372085], [3.624604, 1.277267, 15.781617], [5.070189, 3.645976, 15.032993], [3.623509, 6.075223, 14.302208], [5.072478, -0.190773, 13.674976], [3.622413, 2.214186, 13.011444], [5.075356, 4.632913, 12.277588], [3.625589, 7.055143, 11.609107], [5.075385, 0.764466, 10.949417], [3.624194, 3.186752, 10.273442], [5.075981, 5.605062, 9.546174], [3.624372, 8.011588, 8.882992], [5.075322, 1.743346, 8.255005], [3.624423, 4.177093, 7.514995], [5.075653, 6.54747, 6.78797], [3.623891, 0.305305, 6.184607], [6.527115, 5.172828, 16.947865], [8.008411, 0.797341, 18.213169], [6.527115, 3.186975, 18.834277], [8.008492, 5.769476, 19.376459], [6.527115, -0.646623, 20.181404], [8.003736, 1.745685, 20.961642], [6.527115, 4.241101, 21.536197], [7.980908, 6.648076, 22.183474], [6.527115, 1.198432, 0.444001], [7.97975, 3.6301, 1.071231], [6.527115, 6.087021, 1.669858], [7.978882, 8.490179, 2.463179], [6.527115, 2.15913, 3.188872], [7.977649, 4.640152, 3.725482], [6.527115, 6.970894, 4.37168], [7.979912, 2.661793, 5.593221], [7.979682, 7.508619, 16.372085], [6.527115, 1.254745, 15.765547], [7.984041, 3.645976, 15.032993], [6.527115, 6.076611, 14.298293], [7.981752, -0.190773, 13.674976], [6.527115, 2.214925, 13.009351], [7.978874, 4.632913, 12.277588], [6.527115, 7.057039, 11.609388], [7.978845, 0.764466, 10.949417], [6.527115, 3.186305, 10.273008], [7.978249, 5.605062, 9.546174], [6.527115, 8.011464, 8.88329], [7.978908, 1.743346, 8.255005], [6.527115, 4.175669, 7.51327], [7.978577, 6.54747, 6.78797], [6.527115, 0.305596, 6.1867]]}, "relaxed_by_dft_angstrom": {"symbols": ["Ag", "Ag", "Ag", "Ag", "Ag", "Ag", "Ag", "Ag", "Ag", "Ag", "Ag", "Ag", "Ag", "Ag", "Ag", "Ag", "Ag", "Ag", "Ag", "Ag", "Ag", "Ag", "Ag", "Ag", "Ag", "Ag", "Ag", "Ag", "Ag", "Ag", "Ag", "Ag", "Ag", "Ag", "Ag", "Ag", "Ag", "Ag", "Ag", "Ag", "Ag", "Ag", "Ag", "Ag", "Ag", "Ag", "Ag", "Ag", "Ag", "Ag", "Ag", "Ag", "Ag", "Ag", "Ag", "Ag", "Ag", "Ag", "Ag", "Ag", "Ag", "Ag", "Ag", "Ag", "Ag", "Ag", "Sb", "Ag", "Ag", "Ag", "Ag", "Ag", "Ag", "Ag", "Ag", "Ag", "Ag", "Ag", "Ag", "Ag", "Ag", "Ag", "Ag", "Ag", "Ag", "Ag", "Ag", "Ag", "Ag", "Ag", "Ag", "Ag", "Ag", "Ag", "Ag", "Ag"], "cell": [[8.707596, 0.0, 0.0], [0.0, 8.707596, 0.0], [0.0, -0.87076, 22.539511]], "positions": [[0.738741, 5.163927, 16.977451], [2.173317, 0.839466, 18.213201], [0.765648, 3.191612, 18.862338], [2.173317, 5.700687, 19.40082], [0.728349, -0.646838, 20.163027], [2.173317, 1.754561, 20.930339], [0.730121, 4.235924, 21.526089], [2.173317, 6.647877, 22.186645], [0.72135, 1.198024, 0.432208], [2.173317, 3.631552, 1.060057], [0.720629, 6.083534, 1.673689], [2.173317, 8.495001, 2.456674], [0.72422, 2.15416, 3.185013], [2.173317, 4.638024, 3.72758], [0.723927, 6.971947, 4.365082], [2.173317, 2.659076, 5.591686], [2.173317, 7.525017, 16.388328], [0.725425, 1.269323, 15.774158], [2.173317, 3.633063, 15.064635], [0.723992, 6.076126, 14.312278], [2.173317, -0.197457, 13.676924], [0.72471, 2.218387, 13.010057], [2.173317, 4.632071, 12.289354], [0.720512, 7.05606, 11.610681], [2.173317, 0.765693, 10.950637], [0.72283, 3.189018, 10.26505], [2.173317, 5.604507, 9.547447], [0.723042, 8.011107, 8.878618], [2.173317, 1.737101, 8.24912], [0.722054, 4.181896, 7.500758], [2.173317, 6.542205, 6.780492], [0.722843, 0.301966, 6.170974], [3.607893, 5.163927, 16.977451], [5.044316, 0.806125, 18.210538], [3.580986, 3.191612, 18.862338], [5.047572, 5.762164, 19.387533], [3.618285, -0.646838, 20.163027], [5.051355, 1.751492, 20.954118], [3.616513, 4.235924, 21.526089], [5.075515, 6.645977, 22.184915], [3.625284, 1.198024, 0.432208], [5.075162, 3.628442, 1.076808], [3.626005, 6.083534, 1.673689], [5.076437, 8.497321, 2.467621], [3.622414, 2.15416, 3.185013], [5.074827, 4.638628, 3.737682], [3.622707, 6.971947, 4.365082], [5.074624, 2.65631, 5.591057], [5.071912, 7.511369, 16.383305], [3.621209, 1.269323, 15.774158], [5.070768, 3.642676, 15.044755], [3.622642, 6.076126, 14.312278], [5.073292, -0.189084, 13.679079], [3.621924, 2.218387, 13.010057], [5.074162, 4.634043, 12.282523], [3.626122, 7.05606, 11.610681], [5.076, 0.766547, 10.947984], [3.623804, 3.189018, 10.26505], [5.075991, 5.604794, 9.543653], [3.623592, 8.011107, 8.878618], [5.075592, 1.740491, 8.24783], [3.62458, 4.181896, 7.500758], [5.074808, 6.545519, 6.780989], [3.623791, 0.301966, 6.170974], [6.527115, 5.189696, 16.955368], [8.009914, 0.806125, 18.210538], [6.527115, 3.190209, 18.837027], [8.006658, 5.762164, 19.387533], [6.527115, -0.64741, 20.167324], [8.002875, 1.751492, 20.954118], [6.527115, 4.235956, 21.539231], [7.978715, 6.645977, 22.184915], [6.527115, 1.199325, 0.433518], [7.979068, 3.628442, 1.076808], [6.527115, 6.084342, 1.671057], [7.977793, 8.497321, 2.467621], [6.527115, 2.15204, 3.192265], [7.979403, 4.638628, 3.737682], [6.527115, 6.969097, 4.366604], [7.979606, 2.65631, 5.591057], [7.982318, 7.511369, 16.383305], [6.527115, 1.256917, 15.765777], [7.983462, 3.642676, 15.044755], [6.527115, 6.078496, 14.303699], [7.980938, -0.189084, 13.679079], [6.527115, 2.221919, 13.008547], [7.980068, 4.634043, 12.282523], [6.527115, 7.058496, 11.612481], [7.97823, 0.766547, 10.947984], [6.527115, 3.189641, 10.264674], [7.978239, 5.604794, 9.543653], [6.527115, 8.010461, 8.8796], [7.978638, 1.740491, 8.24783], [6.527115, 4.181346, 7.496852], [7.979422, 6.545519, 6.780989], [6.527115, 0.301236, 6.173101]]}}, {"cell": "clean Σ5(100) twist boundary", "dft_version": "0.2.0", "k_mesh": [4, 4, 2], "energy_eV": -760389.0121489483, "stress_GPa": [[1.06, -0.0286, 0.0035], [-0.0286, 1.1029, 0.0017], [0.0035, 0.0017, 0.3469]], "total_site_moment_bohr_magnetons": 0.0, "start_made_by": "relaxation in the learned potential PET-OMat", "start_angstrom": {"symbols": ["Ag", "Ag", "Ag", "Ag", "Ag", "Ag", "Ag", "Ag", "Ag", "Ag", "Ag", "Ag", "Ag", "Ag", "Ag", "Ag", "Ag", "Ag", "Ag", "Ag", "Ag", "Ag", "Ag", "Ag", "Ag", "Ag", "Ag", "Ag", "Ag", "Ag", "Ag", "Ag", "Ag", "Ag", "Ag", "Ag", "Ag", "Ag", "Ag", "Ag", "Ag", "Ag", "Ag", "Ag", "Ag", "Ag", "Ag", "Ag", "Ag", "Ag", "Ag", "Ag", "Ag", "Ag", "Ag", "Ag", "Ag", "Ag", "Ag", "Ag", "Ag", "Ag", "Ag", "Ag", "Ag", "Ag", "Ag", "Ag", "Ag", "Ag", "Ag", "Ag", "Ag", "Ag", "Ag", "Ag", "Ag", "Ag", "Ag", "Ag", "Ag", "Ag", "Ag", "Ag", "Ag", "Ag", "Ag", "Ag", "Ag", "Ag", "Ag", "Ag", "Ag", "Ag", "Ag", "Ag", "Ag", "Ag", "Ag", "Ag"], "cell": [[8.707596, -2.902532, 0.0], [2.902532, 8.707596, 0.0], [2.322026, 1.161013, 21.199068]], "positions": [[11.021211, 4.079211, 16.88076], [5.206446, 4.1582, 17.155065], [5.296016, 6.994522, 17.153913], [2.237293, 1.16633, 17.154943], [11.03289, 1.100667, 17.155405], [12.455213, 5.500447, 19.139728], [6.668747, 5.534104, 19.210138], [9.589259, 2.657854, 19.149111], [3.795747, 2.606174, 19.139265], [3.732892, 5.552141, 19.139755], [-0.008127, 0.016319, 0.010571], [8.709951, 0.014754, 0.010355], [8.705249, 2.922838, 0.026208], [5.210651, 4.075877, 21.194002], [2.883923, 5.822948, 0.010787], [1.460686, 1.498269, 2.080482], [10.183007, 1.446574, 2.080454], [10.120153, 4.392542, 2.080945], [4.32664, 4.340861, 2.071099], [7.247153, 1.464612, 2.010072], [2.894688, 2.919504, 4.33945], [2.883009, 5.898048, 4.064805], [11.678606, 5.832385, 4.065267], [8.619883, 0.004194, 4.066297], [8.709453, 2.840515, 4.065145], [4.288993, 7.327638, 14.664679], [9.570921, -0.274099, 14.938984], [9.044216, 3.734495, 14.664339], [11.366513, 2.102775, 14.664801], [4.868726, 3.152712, 14.665831], [9.279566, 1.719918, 12.680479], [2.859581, 2.92118, 12.670633], [11.018485, 4.080808, 12.609606], [4.670999, 5.236505, 12.680016], [12.765568, 6.440314, 12.679989], [11.311748, 2.048092, 10.610105], [4.931215, 3.218429, 10.609889], [4.352328, 7.274881, 10.625742], [9.563571, -0.276166, 10.594468], [8.984685, 3.780286, 10.610321], [4.636334, 5.278797, 8.539731], [1.150331, 0.558401, 8.540221], [9.2449, 1.762211, 8.540194], [2.897414, 2.917907, 8.610604], [11.056318, 4.077535, 8.549577], [9.626907, -0.328923, 6.555531], [9.047174, 3.846004, 6.554378], [2.549387, 4.89594, 6.555409], [4.871683, 3.26422, 6.555871], [4.344979, 7.272814, 6.281226], [5.216147, 1.176679, 16.88076], [11.01151, 7.060732, 17.155065], [8.198548, 1.189458, 17.153913], [8.042357, 4.068862, 17.154943], [8.130358, 6.905731, 17.155405], [6.650149, 2.597915, 19.139728], [9.571279, -0.27096, 19.210138], [6.686728, 8.462918, 19.149111], [9.600811, 5.508705, 19.139265], [6.635424, -0.252923, 19.139755], [5.796937, 2.918851, 0.010571], [5.807419, 5.819818, 0.010355], [2.900185, 0.020306, 0.026208], [11.015715, 6.978409, 21.194002], [5.786455, 0.017884, 0.010787], [7.26575, 4.400801, 2.080482], [7.280476, 7.251638, 2.080454], [4.315089, 1.49001, 2.080945], [7.229172, -1.464203, 2.071099], [4.344621, 7.269675, 2.010072], [8.699752, 5.822036, 4.33945], [5.785541, 0.092984, 4.064805], [5.873543, 2.929853, 4.065267], [5.717351, 5.809258, 4.066297], [2.904389, -0.062016, 4.065145], [7.191525, 1.522574, 14.664679], [6.668389, 5.530965, 14.938984], [3.239152, 0.831964, 14.664339], [8.463981, 7.907839, 14.664801], [10.673789, 6.055243, 14.665831], [6.377034, 7.524982, 12.680479], [8.664645, 5.823712, 12.670633], [5.213421, 1.178276, 12.609606], [7.573531, -0.568559, 12.680016], [6.960504, 3.537782, 12.679989], [5.506684, -0.85444, 10.610105], [10.736278, 6.120961, 10.609889], [7.25486, 1.469817, 10.625742], [6.661039, 5.528898, 10.594468], [3.179621, 0.877754, 10.610321], [7.538866, -0.526266, 8.539731], [6.955395, 3.460933, 8.540221], [6.342368, 7.567275, 8.540194], [8.702478, 5.820439, 8.610604], [5.251254, 1.175003, 8.549577], [6.724375, 5.476141, 6.555531], [3.24211, 0.943472, 6.554378], [5.451919, -0.909124, 6.555409], [10.676747, 6.166752, 6.555871], [7.247511, 1.46775, 6.281226]]}, "relaxed_by_dft_angstrom": {"symbols": ["Ag", "Ag", "Ag", "Ag", "Ag", "Ag", "Ag", "Ag", "Ag", "Ag", "Ag", "Ag", "Ag", "Ag", "Ag", "Ag", "Ag", "Ag", "Ag", "Ag", "Ag", "Ag", "Ag", "Ag", "Ag", "Ag", "Ag", "Ag", "Ag", "Ag", "Ag", "Ag", "Ag", "Ag", "Ag", "Ag", "Ag", "Ag", "Ag", "Ag", "Ag", "Ag", "Ag", "Ag", "Ag", "Ag", "Ag", "Ag", "Ag", "Ag", "Ag", "Ag", "Ag", "Ag", "Ag", "Ag", "Ag", "Ag", "Ag", "Ag", "Ag", "Ag", "Ag", "Ag", "Ag", "Ag", "Ag", "Ag", "Ag", "Ag", "Ag", "Ag", "Ag", "Ag", "Ag", "Ag", "Ag", "Ag", "Ag", "Ag", "Ag", "Ag", "Ag", "Ag", "Ag", "Ag", "Ag", "Ag", "Ag", "Ag", "Ag", "Ag", "Ag", "Ag", "Ag", "Ag", "Ag", "Ag", "Ag", "Ag"], "cell": [[8.707596, -2.902532, 0.0], [2.902532, 8.707596, 0.0], [2.322026, 1.161013, 21.199068]], "positions": [[11.021211, 4.079211, 16.88076], [5.206446, 4.1582, 17.155065], [5.296016, 6.994522, 17.153913], [2.237293, 1.16633, 17.154943], [11.03289, 1.100667, 17.155405], [12.455213, 5.500447, 19.139728], [6.668747, 5.534104, 19.210138], [9.58926, 2.657854, 19.149111], [3.795747, 2.606173, 19.139265], [3.732892, 5.552141, 19.139755], [-0.008127, 0.016319, 0.010571], [8.709951, 0.014754, 0.010355], [8.705249, 2.922838, 0.026208], [5.210651, 4.075877, 21.194002], [2.883923, 5.822948, 0.010787], [1.460686, 1.498269, 2.080482], [10.183007, 1.446574, 2.080455], [10.120153, 4.392542, 2.080945], [4.32664, 4.340861, 2.071099], [7.247153, 1.464611, 2.010072], [2.894688, 2.919504, 4.33945], [2.883009, 5.898048, 4.064805], [11.678607, 5.832385, 4.065267], [8.619883, 0.004194, 4.066297], [8.709453, 2.840515, 4.065145], [4.288993, 7.327638, 14.664679], [9.570921, -0.274099, 14.938984], [9.044217, 3.734495, 14.664339], [11.366513, 2.102775, 14.664801], [4.868726, 3.152711, 14.665831], [9.279566, 1.719918, 12.680479], [2.859581, 2.92118, 12.670633], [11.018485, 4.080808, 12.609606], [4.670999, 5.236505, 12.680016], [12.765568, 6.440314, 12.679989], [11.311748, 2.048092, 10.610105], [4.931215, 3.218429, 10.609889], [4.352328, 7.274881, 10.625742], [9.563571, -0.276166, 10.594468], [8.984685, 3.780286, 10.610321], [4.636334, 5.278797, 8.539731], [1.150331, 0.558401, 8.540221], [9.2449, 1.762211, 8.540194], [2.897414, 2.917907, 8.610604], [11.056318, 4.077535, 8.549577], [9.626907, -0.328923, 6.555531], [9.047174, 3.846004, 6.554379], [2.549387, 4.89594, 6.555409], [4.871683, 3.26422, 6.555871], [4.344979, 7.272814, 6.281226], [5.216147, 1.176679, 16.88076], [11.01151, 7.060732, 17.155065], [8.198548, 1.189458, 17.153913], [8.042357, 4.068862, 17.154943], [8.130358, 6.905731, 17.155405], [6.650149, 2.597915, 19.139728], [9.571279, -0.27096, 19.210138], [6.686728, 8.462918, 19.149111], [9.600811, 5.508705, 19.139265], [6.635424, -0.252923, 19.139755], [5.796937, 2.918851, 0.010571], [5.807419, 5.819818, 0.010355], [2.900185, 0.020306, 0.026208], [11.015715, 6.978409, 21.194002], [5.786455, 0.017884, 0.010787], [7.26575, 4.400801, 2.080482], [7.280475, 7.251638, 2.080455], [4.315089, 1.49001, 2.080945], [7.229172, -1.464203, 2.071099], [4.344621, 7.269675, 2.010072], [8.699752, 5.822036, 4.33945], [5.785541, 0.092984, 4.064805], [5.873543, 2.929853, 4.065267], [5.717351, 5.809258, 4.066297], [2.904389, -0.062017, 4.065145], [7.191525, 1.522574, 14.664679], [6.668389, 5.530965, 14.938984], [3.239153, 0.831963, 14.664339], [8.463981, 7.907839, 14.664801], [10.67379, 6.055243, 14.665831], [6.377034, 7.524982, 12.680479], [8.664645, 5.823712, 12.670633], [5.213421, 1.178276, 12.609606], [7.573531, -0.568559, 12.680016], [6.960504, 3.537782, 12.679989], [5.506684, -0.85444, 10.610105], [10.736279, 6.120961, 10.609889], [7.25486, 1.469817, 10.625742], [6.661039, 5.528898, 10.594468], [3.179621, 0.877754, 10.610321], [7.538866, -0.526267, 8.539731], [6.955395, 3.460933, 8.540221], [6.342368, 7.567275, 8.540194], [8.702478, 5.820439, 8.610604], [5.251254, 1.175003, 8.549577], [6.724375, 5.476141, 6.555531], [3.24211, 0.943472, 6.554379], [5.451919, -0.909124, 6.555409], [10.676747, 6.166752, 6.555871], [7.247511, 1.46775, 6.281226]]}}, {"cell": "Σ5(100) twist boundary with one Sb", "site": "in place of one Ag, 0.0 Å from site 2, 12 neighbours at 3.02–3.11 Å and the next at 4.06", "energy_from_the_grain_eV": -0.361, "k_mesh": [4, 4, 2], "energy_eV": -759284.3260992036, "stress_GPa": [[0.7492, -0.0319, 0.0201], [-0.0319, 0.7985, -0.0079], [0.0201, -0.0079, -0.1544]], "total_site_moment_bohr_magnetons": 0.0, "start_made_by": "relaxation in the learned potential PET-OMat", "start_angstrom": {"symbols": ["Ag", "Ag", "Ag", "Ag", "Ag", "Ag", "Ag", "Ag", "Ag", "Ag", "Ag", "Ag", "Ag", "Ag", "Ag", "Ag", "Ag", "Ag", "Ag", "Ag", "Ag", "Ag", "Ag", "Ag", "Ag", "Ag", "Ag", "Ag", "Ag", "Ag", "Ag", "Ag", "Ag", "Ag", "Ag", "Ag", "Ag", "Ag", "Ag", "Ag", "Ag", "Ag", "Ag", "Ag", "Ag", "Ag", "Ag", "Ag", "Ag", "Ag", "Sb", "Ag", "Ag", "Ag", "Ag", "Ag", "Ag", "Ag", "Ag", "Ag", "Ag", "Ag", "Ag", "Ag", "Ag", "Ag", "Ag", "Ag", "Ag", "Ag", "Ag", "Ag", "Ag", "Ag", "Ag", "Ag", "Ag", "Ag", "Ag", "Ag", "Ag", "Ag", "Ag", "Ag", "Ag", "Ag", "Ag", "Ag", "Ag", "Ag", "Ag", "Ag", "Ag", "Ag", "Ag", "Ag", "Ag", "Ag", "Ag", "Ag"], "cell": [[8.707596, -2.902532, 0.0], [2.902532, 8.707596, 0.0], [2.322026, 1.161013, 21.199068]], "positions": [[11.023176, 4.08565, 16.890159], [5.20221, 4.205817, 17.151692], [5.284835, 7.001614, 17.167018], [2.206553, 1.174162, 17.1578], [11.026981, 1.128367, 17.174287], [12.454276, 5.511454, 19.1641], [6.671716, 5.545061, 19.224356], [9.598394, 2.668131, 19.174804], [3.784701, 2.639041, 19.184645], [3.737412, 5.569532, 19.162347], [-0.009235, 0.03094, 0.033194], [8.714487, 0.028475, 0.032725], [8.710548, 2.933281, 0.051927], [5.217797, 4.092254, 21.21524], [2.884377, 5.833819, 0.034517], [1.466296, 1.510486, 2.096018], [10.189273, 1.45834, 2.098591], [10.123362, 4.406216, 2.100223], [4.329276, 4.351369, 2.089346], [7.251144, 1.473873, 2.026372], [2.897485, 2.925158, 4.34884], [2.884108, 5.911293, 4.079652], [11.686632, 5.846569, 4.07692], [8.623892, 0.016282, 4.076116], [8.711018, 2.849592, 4.07423], [4.285273, 7.312906, 14.666859], [9.569663, -0.273968, 14.940513], [9.042653, 3.73757, 14.670571], [11.356769, 2.09717, 14.667646], [4.879516, 3.199914, 14.620807], [9.287779, 1.724731, 12.665014], [2.852281, 2.922998, 12.654675], [11.015437, 4.078426, 12.607458], [4.661174, 5.240758, 12.664616], [12.753571, 6.429475, 12.666493], [11.308488, 2.047782, 10.599268], [4.929441, 3.215859, 10.606442], [4.346849, 7.269969, 10.615665], [9.560889, -0.280274, 10.5852], [8.986852, 3.778433, 10.598395], [4.63499, 5.274519, 8.536595], [1.148865, 0.554581, 8.538896], [9.242172, 1.756873, 8.537383], [2.896886, 2.914167, 8.611786], [11.056717, 4.073996, 8.540925], [9.62482, -0.335125, 6.560562], [9.044666, 3.843378, 6.56132], [2.546787, 4.889354, 6.557804], [4.869136, 3.256361, 6.562763], [4.346759, 7.272948, 6.285443], [5.218279, 1.184256, 16.811388], [11.023835, 7.051842, 17.170682], [8.237081, 1.206127, 17.152658], [8.062511, 4.085987, 17.172858], [8.140832, 6.878191, 17.154697], [6.676586, 2.624735, 19.184677], [9.573764, -0.260484, 19.226493], [6.667924, 8.456964, 19.197088], [9.605612, 5.513051, 19.164178], [6.654504, -0.266045, 19.18413], [5.803464, 2.930454, 0.033185], [5.808307, 5.824587, 0.032927], [2.905427, 0.031063, 0.049601], [11.019908, 6.985637, 21.21674], [5.795099, 0.02545, 0.033471], [7.268586, 4.410289, 2.09761], [7.285918, 7.260476, 2.096075], [4.320612, 1.50148, 2.097293], [7.233087, -1.453151, 2.088536], [4.346568, 7.280274, 2.02495], [8.702368, 5.829015, 4.35006], [5.788679, 0.103685, 4.076315], [5.878111, 2.941914, 4.077718], [5.719588, 5.821633, 4.074828], [2.909584, -0.053875, 4.07267], [7.240721, 1.504999, 14.616435], [6.667975, 5.530377, 14.939031], [3.183702, 0.837863, 14.621043], [8.446573, 7.854596, 14.614981], [10.677876, 6.055272, 14.672563], [6.366993, 7.516358, 12.662668], [8.670712, 5.811295, 12.655759], [5.209813, 1.17593, 12.601255], [7.576119, -0.578375, 12.662917], [6.966273, 3.540408, 12.664478], [5.503548, -0.858334, 10.607421], [10.735319, 6.11509, 10.598562], [7.254102, 1.466516, 10.62329], [6.659018, 5.524546, 10.585363], [3.175416, 0.87426, 10.607051], [7.533821, -0.528608, 8.53842], [6.953259, 3.454806, 8.540754], [6.339686, 7.564206, 8.540391], [8.699196, 5.818906, 8.60896], [5.249006, 1.170256, 8.55374], [6.722522, 5.4684, 6.558814], [3.239052, 0.941418, 6.56067], [5.444625, -0.911976, 6.557467], [10.671506, 6.164444, 6.559988], [7.245858, 1.46621, 6.286435]]}, "relaxed_by_dft_angstrom": {"symbols": ["Ag", "Ag", "Ag", "Ag", "Ag", "Ag", "Ag", "Ag", "Ag", "Ag", "Ag", "Ag", "Ag", "Ag", "Ag", "Ag", "Ag", "Ag", "Ag", "Ag", "Ag", "Ag", "Ag", "Ag", "Ag", "Ag", "Ag", "Ag", "Ag", "Ag", "Ag", "Ag", "Ag", "Ag", "Ag", "Ag", "Ag", "Ag", "Ag", "Ag", "Ag", "Ag", "Ag", "Ag", "Ag", "Ag", "Ag", "Ag", "Ag", "Ag", "Sb", "Ag", "Ag", "Ag", "Ag", "Ag", "Ag", "Ag", "Ag", "Ag", "Ag", "Ag", "Ag", "Ag", "Ag", "Ag", "Ag", "Ag", "Ag", "Ag", "Ag", "Ag", "Ag", "Ag", "Ag", "Ag", "Ag", "Ag", "Ag", "Ag", "Ag", "Ag", "Ag", "Ag", "Ag", "Ag", "Ag", "Ag", "Ag", "Ag", "Ag", "Ag", "Ag", "Ag", "Ag", "Ag", "Ag", "Ag", "Ag", "Ag"], "cell": [[8.707596, -2.902532, 0.0], [2.902532, 8.707596, 0.0], [2.322026, 1.161013, 21.199068]], "positions": [[11.023132, 4.086631, 16.877392], [5.216644, 4.201034, 17.148438], [5.272644, 7.0052, 17.165617], [2.208549, 1.18624, 17.154375], [11.034007, 1.138409, 17.169718], [12.450074, 5.516597, 19.161904], [6.669558, 5.542016, 19.23101], [9.598888, 2.664768, 19.178295], [3.788114, 2.644855, 19.18949], [3.740977, 5.568942, 19.163402], [-0.008832, 0.036824, 0.038434], [8.720251, 0.028523, 0.036953], [8.710311, 2.933401, 0.051135], [5.221605, 4.090374, 21.225928], [2.88046, 5.839774, 0.038269], [1.468319, 1.509898, 2.10488], [10.190778, 1.460954, 2.100751], [10.119044, 4.409886, 2.101977], [4.328272, 4.351193, 2.093937], [7.257284, 1.468128, 2.027326], [2.897746, 2.929345, 4.353648], [2.882908, 5.909453, 4.080004], [11.679405, 5.843438, 4.077657], [8.628185, 0.012611, 4.079947], [8.714444, 2.849637, 4.07696], [4.289936, 7.306112, 14.659112], [9.570749, -0.274274, 14.935528], [9.038682, 3.749823, 14.662349], [11.345544, 2.099899, 14.657503], [4.860986, 3.190651, 14.626876], [9.276959, 1.728567, 12.663636], [2.84926, 2.917053, 12.647299], [11.016212, 4.078758, 12.593666], [4.6566, 5.235802, 12.660101], [12.76284, 6.424334, 12.661484], [11.299594, 2.04468, 10.598248], [4.92641, 3.218677, 10.598224], [4.350045, 7.263936, 10.610369], [9.559818, -0.281, 10.581895], [8.982813, 3.782459, 10.598239], [4.630235, 5.273822, 8.533746], [1.151598, 0.552834, 8.536279], [9.241952, 1.759009, 8.535692], [2.894477, 2.916565, 8.609017], [11.054507, 4.075258, 8.545025], [9.624286, -0.33222, 6.55971], [9.04635, 3.844665, 6.55751], [2.546146, 4.895452, 6.555157], [4.872548, 3.258421, 6.558785], [4.344667, 7.273096, 6.278466], [5.217537, 1.17627, 16.858623], [11.016479, 7.046177, 17.163475], [8.238265, 1.197617, 17.149357], [8.072161, 4.083035, 17.170355], [8.123686, 6.88179, 17.153424], [6.681195, 2.622982, 19.191836], [9.573054, -0.260133, 19.230255], [6.661096, 8.459424, 19.205573], [9.600186, 5.513958, 19.163684], [6.652972, -0.268792, 19.188681], [5.805367, 2.92475, 0.038795], [5.803184, 5.82308, 0.038536], [2.907574, 0.030048, 0.057839], [11.012446, 6.983688, 21.222218], [5.793852, 0.021562, 0.039625], [7.264244, 4.402356, 2.098269], [7.283699, 7.254787, 2.105045], [4.324292, 1.499934, 2.109125], [7.233195, -1.453781, 2.091363], [4.345303, 7.280265, 2.030298], [8.701153, 5.822961, 4.356574], [5.792121, 0.093556, 4.07692], [5.879542, 2.937639, 4.079377], [5.720649, 5.815113, 4.079023], [2.907624, -0.053438, 4.075823], [7.227683, 1.51958, 14.626536], [6.666365, 5.530895, 14.935281], [3.196137, 0.828133, 14.625352], [8.46064, 7.864102, 14.621249], [10.68983, 6.056182, 14.661214], [6.373545, 7.514337, 12.659003], [8.674636, 5.819351, 12.649663], [5.210748, 1.176345, 12.59134], [7.578694, -0.570333, 12.659257], [6.95762, 3.541513, 12.662404], [5.507081, -0.858425, 10.59969], [10.741877, 6.119588, 10.597099], [7.254307, 1.470346, 10.612446], [6.658649, 5.522858, 10.58235], [3.177012, 0.870873, 10.597482], [7.535273, -0.528543, 8.534575], [6.955065, 3.458985, 8.536306], [6.341847, 7.560049, 8.53746], [8.702745, 5.819315, 8.610612], [5.249307, 1.173445, 8.551202], [6.721213, 5.472425, 6.558832], [3.243361, 0.940633, 6.556303], [5.450928, -0.90775, 6.557405], [10.678527, 6.163108, 6.558465], [7.248125, 1.469627, 6.280523]]}}, {"cell": "Σ5(100) twist boundary with one Sb", "site": "in place of one Ag, 0.1 Å from site 1, with like sites only 2.71 Å apart, 10 neighbours at 2.73–3.15 Å and the next at 3.69", "energy_from_the_grain_eV": -0.317, "k_mesh": [4, 4, 2], "energy_eV": -759284.2855205848, "stress_GPa": [[0.7019, -0.0128, -0.0539], [-0.0128, 0.7522, 0.0784], [-0.0539, 0.0784, -0.0953]], "total_site_moment_bohr_magnetons": 0.0, "start_made_by": "relaxation in the learned potential PET-OMat", "start_angstrom": {"symbols": ["Ag", "Ag", "Sb", "Ag", "Ag", "Ag", "Ag", "Ag", "Ag", "Ag", "Ag", "Ag", "Ag", "Ag", "Ag", "Ag", "Ag", "Ag", "Ag", "Ag", "Ag", "Ag", "Ag", "Ag", "Ag", "Ag", "Ag", "Ag", "Ag", "Ag", "Ag", "Ag", "Ag", "Ag", "Ag", "Ag", "Ag", "Ag", "Ag", "Ag", "Ag", "Ag", "Ag", "Ag", "Ag", "Ag", "Ag", "Ag", "Ag", "Ag", "Ag", "Ag", "Ag", "Ag", "Ag", "Ag", "Ag", "Ag", "Ag", "Ag", "Ag", "Ag", "Ag", "Ag", "Ag", "Ag", "Ag", "Ag", "Ag", "Ag", "Ag", "Ag", "Ag", "Ag", "Ag", "Ag", "Ag", "Ag", "Ag", "Ag", "Ag", "Ag", "Ag", "Ag", "Ag", "Ag", "Ag", "Ag", "Ag", "Ag", "Ag", "Ag", "Ag", "Ag", "Ag", "Ag", "Ag", "Ag", "Ag", "Ag"], "cell": [[8.707596, -2.902532, 0.0], [2.902532, 8.707596, 0.0], [2.322026, 1.161013, 21.199068]], "positions": [[10.926198, 4.063692, 16.871679], [5.233914, 4.05839, 17.203653], [5.362348, 6.976469, 17.09117], [2.309286, 1.204167, 17.178802], [11.048077, 1.086613, 17.148037], [12.49603, 5.495861, 19.187911], [6.737152, 5.473911, 19.236236], [9.611235, 2.619687, 19.16637], [3.822351, 2.585741, 19.179952], [3.746189, 5.521991, 19.157223], [0.035529, -0.011801, 0.030988], [8.74471, -0.005031, 0.033586], [8.745094, 2.892905, 0.045583], [5.246107, 4.046006, 21.211584], [2.929145, 5.790953, 0.033507], [1.498419, 1.467808, 2.099696], [10.217153, 1.418652, 2.094237], [10.154533, 4.364847, 2.099385], [4.36412, 4.306767, 2.081304], [7.281364, 1.444656, 2.02763], [2.907555, 2.906034, 4.346721], [2.926115, 5.868976, 4.062324], [11.706516, 5.80492, 4.07956], [8.647022, -0.023801, 4.070052], [8.753419, 2.809256, 4.091415], [4.210862, 7.391811, 14.649172], [9.541647, -0.260825, 14.935223], [9.017265, 3.780137, 14.637444], [11.30563, 2.122686, 14.64854], [4.829458, 3.194293, 14.668643], [9.238444, 1.75479, 12.667698], [2.825314, 2.968101, 12.649629], [10.983917, 4.127959, 12.606013], [4.632418, 5.276884, 12.67832], [12.710943, 6.487093, 12.673876], [11.276773, 2.091079, 10.604107], [4.898654, 3.257841, 10.604908], [4.314401, 7.315206, 10.623987], [9.527866, -0.237871, 10.585871], [8.954316, 3.819904, 10.607176], [4.600789, 5.314, 8.540579], [1.115561, 0.592801, 8.542976], [9.212581, 1.800472, 8.543486], [2.87243, 2.956498, 8.610075], [11.024914, 4.118134, 8.545113], [9.603782, -0.29045, 6.573542], [9.007349, 3.881142, 6.56427], [2.509151, 4.931235, 6.55647], [4.846202, 3.305889, 6.546302], [4.328773, 7.287772, 6.289246], [5.261367, 1.167791, 16.885274], [11.09398, 7.020484, 17.180254], [8.21221, 1.131055, 17.161284], [8.05511, 3.978002, 17.157947], [8.271822, 6.824204, 17.106491], [6.684251, 2.537871, 19.174314], [9.611826, -0.284557, 19.235823], [6.766273, 8.43856, 19.163964], [9.646785, 5.462022, 19.158317], [6.68722, -0.307484, 19.155057], [5.831973, 2.881567, 0.030096], [5.850763, 5.780488, 0.029161], [2.9381, -0.021652, 0.044086], [11.056993, 6.946804, 21.217017], [5.822691, -0.016955, 0.03955], [7.304349, 4.365991, 2.101084], [7.314946, 7.217933, 2.097785], [4.344132, 1.457203, 2.097379], [7.267567, -1.494255, 2.082688], [4.38299, 7.244938, 2.024472], [8.712337, 5.807256, 4.348114], [5.826553, 0.063721, 4.065202], [5.89935, 2.900831, 4.080452], [5.744058, 5.778057, 4.070838], [2.945694, -0.094658, 4.089142], [7.170416, 1.57932, 14.684994], [6.689338, 5.50515, 14.865015], [3.193316, 0.911211, 14.628574], [8.408419, 7.972762, 14.64425], [10.587048, 6.117342, 14.680879], [6.329103, 7.57309, 12.669395], [8.625453, 5.87377, 12.649189], [5.185023, 1.22527, 12.602699], [7.535264, -0.516679, 12.679254], [6.925796, 3.569364, 12.668372], [5.470744, -0.809843, 10.603813], [10.697597, 6.165049, 10.606027], [7.219297, 1.508826, 10.618284], [6.623721, 5.568005, 10.590839], [3.142974, 0.919724, 10.607982], [7.503905, -0.49054, 8.535191], [6.921186, 3.495958, 8.543348], [6.308994, 7.607093, 8.548827], [8.674591, 5.858263, 8.612514], [5.219017, 1.213776, 8.542422], [6.698158, 5.516269, 6.575805], [3.203327, 0.976699, 6.561264], [5.410867, -0.877251, 6.558325], [10.651319, 6.206621, 6.545845], [7.230812, 1.483276, 6.287322]]}, "relaxed_by_dft_angstrom": {"symbols": ["Ag", "Ag", "Sb", "Ag", "Ag", "Ag", "Ag", "Ag", "Ag", "Ag", "Ag", "Ag", "Ag", "Ag", "Ag", "Ag", "Ag", "Ag", "Ag", "Ag", "Ag", "Ag", "Ag", "Ag", "Ag", "Ag", "Ag", "Ag", "Ag", "Ag", "Ag", "Ag", "Ag", "Ag", "Ag", "Ag", "Ag", "Ag", "Ag", "Ag", "Ag", "Ag", "Ag", "Ag", "Ag", "Ag", "Ag", "Ag", "Ag", "Ag", "Ag", "Ag", "Ag", "Ag", "Ag", "Ag", "Ag", "Ag", "Ag", "Ag", "Ag", "Ag", "Ag", "Ag", "Ag", "Ag", "Ag", "Ag", "Ag", "Ag", "Ag", "Ag", "Ag", "Ag", "Ag", "Ag", "Ag", "Ag", "Ag", "Ag", "Ag", "Ag", "Ag", "Ag", "Ag", "Ag", "Ag", "Ag", "Ag", "Ag", "Ag", "Ag", "Ag", "Ag", "Ag", "Ag", "Ag", "Ag", "Ag", "Ag"], "cell": [[8.707596, -2.902532, 0.0], [2.902532, 8.707596, 0.0], [2.322026, 1.161013, 21.199068]], "positions": [[10.926198, 4.063692, 16.871679], [5.233914, 4.05839, 17.203653], [5.362348, 6.976469, 17.09117], [2.309286, 1.204167, 17.178802], [11.048077, 1.086613, 17.148037], [12.49603, 5.495861, 19.187911], [6.737152, 5.473911, 19.236236], [9.611235, 2.619687, 19.16637], [3.822351, 2.585741, 19.179952], [3.746189, 5.521991, 19.157223], [0.035529, -0.011801, 0.030988], [8.74471, -0.005031, 0.033586], [8.745094, 2.892905, 0.045583], [5.246107, 4.046006, 21.211584], [2.929145, 5.790953, 0.033507], [1.498419, 1.467808, 2.099696], [10.217153, 1.418652, 2.094237], [10.154533, 4.364847, 2.099385], [4.36412, 4.306767, 2.081304], [7.281364, 1.444656, 2.02763], [2.907555, 2.906034, 4.346721], [2.926115, 5.868976, 4.062324], [11.706516, 5.80492, 4.07956], [8.647022, -0.023801, 4.070052], [8.753419, 2.809256, 4.091415], [4.210862, 7.391811, 14.649172], [9.541647, -0.260825, 14.935223], [9.017265, 3.780137, 14.637444], [11.30563, 2.122686, 14.64854], [4.829458, 3.194293, 14.668643], [9.238444, 1.75479, 12.667698], [2.825314, 2.968101, 12.649629], [10.983917, 4.127959, 12.606013], [4.632418, 5.276884, 12.67832], [12.710943, 6.487093, 12.673876], [11.276773, 2.091079, 10.604107], [4.898654, 3.257841, 10.604908], [4.314401, 7.315206, 10.623987], [9.527866, -0.237871, 10.585871], [8.954316, 3.819904, 10.607176], [4.600789, 5.314, 8.540579], [1.115561, 0.592801, 8.542976], [9.212581, 1.800472, 8.543486], [2.87243, 2.956498, 8.610075], [11.024914, 4.118134, 8.545113], [9.603782, -0.29045, 6.573542], [9.007349, 3.881142, 6.56427], [2.509151, 4.931235, 6.55647], [4.846202, 3.305889, 6.546302], [4.328773, 7.287772, 6.289246], [5.261367, 1.167791, 16.885274], [11.09398, 7.020484, 17.180254], [8.21221, 1.131055, 17.161284], [8.05511, 3.978002, 17.157947], [8.271822, 6.824204, 17.106491], [6.684251, 2.537871, 19.174314], [9.611826, -0.284557, 19.235823], [6.766273, 8.43856, 19.163964], [9.646785, 5.462022, 19.158317], [6.68722, -0.307484, 19.155057], [5.831973, 2.881567, 0.030096], [5.850763, 5.780488, 0.029161], [2.9381, -0.021652, 0.044086], [11.056993, 6.946804, 21.217017], [5.822691, -0.016955, 0.03955], [7.304349, 4.365991, 2.101084], [7.314946, 7.217933, 2.097785], [4.344132, 1.457203, 2.097379], [7.267567, -1.494255, 2.082688], [4.38299, 7.244938, 2.024472], [8.712337, 5.807256, 4.348114], [5.826553, 0.063721, 4.065202], [5.89935, 2.900831, 4.080452], [5.744058, 5.778057, 4.070838], [2.945694, -0.094658, 4.089142], [7.170416, 1.57932, 14.684994], [6.689338, 5.50515, 14.865015], [3.193316, 0.911211, 14.628574], [8.408419, 7.972762, 14.64425], [10.587048, 6.117342, 14.680879], [6.329103, 7.57309, 12.669395], [8.625453, 5.87377, 12.649189], [5.185023, 1.22527, 12.602699], [7.535264, -0.516679, 12.679254], [6.925796, 3.569364, 12.668372], [5.470744, -0.809843, 10.603813], [10.697597, 6.165049, 10.606027], [7.219297, 1.508826, 10.618284], [6.623721, 5.568005, 10.590839], [3.142974, 0.919724, 10.607982], [7.503905, -0.49054, 8.535191], [6.921186, 3.495958, 8.543348], [6.308994, 7.607093, 8.548827], [8.674591, 5.858263, 8.612514], [5.219017, 1.213776, 8.542422], [6.698158, 5.516269, 6.575805], [3.203327, 0.976699, 6.561264], [5.410867, -0.877251, 6.558325], [10.651319, 6.206621, 6.545845], [7.230812, 1.483276, 6.287322]]}}, {"cell": "Σ5(100) twist boundary with one Sb", "site": "in place of one Ag, 0.1 Å from site 3, with like sites only 2.85 Å apart, 12 neighbours at 2.88–3.07 Å and the next at 4.00", "energy_from_the_grain_eV": -0.008, "k_mesh": [4, 4, 2], "energy_eV": -759283.9693416104, "stress_GPa": [[0.7489, -0.0378, -0.01], [-0.0378, 0.783, -0.0147], [-0.01, -0.0147, -0.2324]], "total_site_moment_bohr_magnetons": 0.0, "start_made_by": "relaxation in the learned potential PET-OMat", "start_angstrom": {"symbols": ["Ag", "Ag", "Ag", "Ag", "Ag", "Ag", "Ag", "Ag", "Ag", "Ag", "Ag", "Ag", "Ag", "Ag", "Ag", "Ag", "Ag", "Ag", "Ag", "Ag", "Ag", "Ag", "Ag", "Ag", "Ag", "Ag", "Ag", "Ag", "Ag", "Ag", "Ag", "Ag", "Ag", "Ag", "Ag", "Ag", "Ag", "Ag", "Ag", "Ag", "Ag", "Sb", "Ag", "Ag", "Ag", "Ag", "Ag", "Ag", "Ag", "Ag", "Ag", "Ag", "Ag", "Ag", "Ag", "Ag", "Ag", "Ag", "Ag", "Ag", "Ag", "Ag", "Ag", "Ag", "Ag", "Ag", "Ag", "Ag", "Ag", "Ag", "Ag", "Ag", "Ag", "Ag", "Ag", "Ag", "Ag", "Ag", "Ag", "Ag", "Ag", "Ag", "Ag", "Ag", "Ag", "Ag", "Ag", "Ag", "Ag", "Ag", "Ag", "Ag", "Ag", "Ag", "Ag", "Ag", "Ag", "Ag", "Ag", "Ag"], "cell": [[8.707596, -2.902532, 0.0], [2.902532, 8.707596, 0.0], [2.322026, 1.161013, 21.199068]], "positions": [[11.016677, 4.073512, 16.890607], [5.20117, 4.144384, 17.171699], [5.29002, 6.973982, 17.166742], [2.227745, 1.145328, 17.159649], [11.027833, 1.08462, 17.161146], [12.449841, 5.482796, 19.146618], [6.664157, 5.517852, 19.215829], [9.582719, 2.639635, 19.152028], [3.78621, 2.586667, 19.143126], [3.72355, 5.535648, 19.145424], [-0.015338, -0.003162, 0.013871], [8.701949, -0.004251, 0.011293], [8.695149, 2.902509, 0.026542], [5.199964, 4.057514, 21.192548], [2.87619, 5.80427, 0.01102], [1.452369, 1.482356, 2.077105], [10.169725, 1.427297, 2.078467], [10.107187, 4.370181, 2.071043], [4.316213, 4.318819, 2.061631], [7.237194, 1.441602, 2.00486], [2.883097, 2.919661, 4.326172], [2.868589, 5.879476, 4.049711], [11.67021, 5.807134, 4.039235], [8.596808, -0.025178, 4.065095], [8.696257, 2.819925, 4.061289], [4.296204, 7.357153, 14.684276], [9.571379, -0.259422, 14.955658], [9.054857, 3.758116, 14.677998], [11.376997, 2.122195, 14.685904], [4.876516, 3.17715, 14.675119], [9.28593, 1.739577, 12.705355], [2.867421, 2.949349, 12.686955], [11.027122, 4.096002, 12.631363], [4.685735, 5.26354, 12.704353], [12.772605, 6.468298, 12.708165], [11.318984, 2.066847, 10.632757], [4.949452, 3.25245, 10.631325], [4.370401, 7.271767, 10.672789], [9.565629, -0.235104, 10.622143], [8.987726, 3.801712, 10.637362], [4.659886, 5.299909, 8.556219], [1.151993, 0.531924, 8.483811], [9.241247, 1.802, 8.547894], [2.938324, 2.97852, 8.61623], [11.01861, 4.05468, 8.565883], [9.642779, -0.267531, 6.534846], [9.0425, 3.861215, 6.539309], [2.560339, 4.923834, 6.558521], [4.900022, 3.333974, 6.538383], [4.360753, 7.221811, 6.213217], [5.210385, 1.171986, 16.892141], [11.008042, 7.045652, 17.170429], [8.190387, 1.167398, 17.170895], [8.031356, 4.046347, 17.161634], [8.127994, 6.888614, 17.160123], [6.64156, 2.579991, 19.147344], [9.567056, -0.289315, 19.217198], [6.680921, 8.445986, 19.15173], [9.593562, 5.488804, 19.142118], [6.626053, -0.272009, 19.145838], [5.789004, 2.898931, 0.009508], [5.800685, 5.798816, 0.01082], [2.890721, 0.000673, 0.027402], [11.006728, 6.957891, 21.193352], [5.775887, -0.002244, 0.010533], [7.255333, 4.37834, 2.080553], [7.268911, 7.226152, 2.077839], [4.302088, 1.46797, 2.073071], [7.217126, -1.481943, 2.063069], [4.340838, 7.245786, 2.004952], [8.692116, 5.811318, 4.326015], [5.767379, 0.072063, 4.055822], [5.858616, 2.895016, 4.050615], [5.706344, 5.769264, 4.064755], [2.891559, -0.084537, 4.059131], [7.197704, 1.551742, 14.688546], [6.673752, 5.546409, 14.953549], [3.249726, 0.862902, 14.675154], [8.470819, 7.93094, 14.685984], [10.678465, 6.075489, 14.67613], [6.389906, 7.555502, 12.700861], [8.669332, 5.849306, 12.694118], [5.230237, 1.206116, 12.630864], [7.578202, -0.54012, 12.701107], [6.971437, 3.561745, 12.701928], [5.520029, -0.821906, 10.626523], [10.714383, 6.139785, 10.657829], [7.265193, 1.500943, 10.644062], [6.678766, 5.556049, 10.618255], [3.218823, 0.920718, 10.647694], [7.517583, -0.477753, 8.543511], [6.970864, 3.5032, 8.547663], [6.404389, 7.586088, 8.556421], [8.701854, 5.83934, 8.619786], [5.287447, 1.231916, 8.550498], [6.744262, 5.523206, 6.556223], [3.329261, 1.006099, 6.49671], [5.464094, -0.874699, 6.559601], [10.631445, 6.195301, 6.499733], [7.250589, 1.484209, 6.279301]]}, "relaxed_by_dft_angstrom": {"symbols": ["Ag", "Ag", "Ag", "Ag", "Ag", "Ag", "Ag", "Ag", "Ag", "Ag", "Ag", "Ag", "Ag", "Ag", "Ag", "Ag", "Ag", "Ag", "Ag", "Ag", "Ag", "Ag", "Ag", "Ag", "Ag", "Ag", "Ag", "Ag", "Ag", "Ag", "Ag", "Ag", "Ag", "Ag", "Ag", "Ag", "Ag", "Ag", "Ag", "Ag", "Ag", "Sb", "Ag", "Ag", "Ag", "Ag", "Ag", "Ag", "Ag", "Ag", "Ag", "Ag", "Ag", "Ag", "Ag", "Ag", "Ag", "Ag", "Ag", "Ag", "Ag", "Ag", "Ag", "Ag", "Ag", "Ag", "Ag", "Ag", "Ag", "Ag", "Ag", "Ag", "Ag", "Ag", "Ag", "Ag", "Ag", "Ag", "Ag", "Ag", "Ag", "Ag", "Ag", "Ag", "Ag", "Ag", "Ag", "Ag", "Ag", "Ag", "Ag", "Ag", "Ag", "Ag", "Ag", "Ag", "Ag", "Ag", "Ag", "Ag"], "cell": [[8.707596, -2.902532, 0.0], [2.902532, 8.707596, 0.0], [2.322026, 1.161013, 21.199068]], "positions": [[11.016343, 4.074348, 16.88544], [5.202993, 4.144769, 17.171181], [5.290529, 6.977067, 17.16757], [2.226551, 1.145498, 17.161499], [11.027851, 1.090534, 17.164771], [12.444324, 5.484114, 19.143334], [6.663297, 5.515965, 19.217534], [9.582146, 2.639096, 19.152686], [3.786497, 2.587359, 19.141842], [3.726232, 5.536276, 19.144596], [-0.015252, -0.00329, 0.010405], [8.704178, -0.00454, 0.00874], [8.693025, 2.902724, 0.018549], [5.199629, 4.058449, 21.19232], [2.875569, 5.804757, 0.006747], [1.457007, 1.480012, 2.068907], [10.168019, 1.432151, 2.07087], [10.107816, 4.36873, 2.060676], [4.316481, 4.320728, 2.053933], [7.236068, 1.444036, 1.994779], [2.885918, 2.929025, 4.319641], [2.870785, 5.881142, 4.043859], [11.666132, 5.810487, 4.029718], [8.602298, -0.018332, 4.048624], [8.695645, 2.826014, 4.056235], [4.301929, 7.355882, 14.694171], [9.566564, -0.256936, 14.971825], [9.051969, 3.747514, 14.684992], [11.375862, 2.118102, 14.694939], [4.876011, 3.184672, 14.68317], [9.281256, 1.733105, 12.715051], [2.865037, 2.951393, 12.696985], [11.030677, 4.090809, 12.642205], [4.687827, 5.268254, 12.719046], [12.770246, 6.468636, 12.71973], [11.319554, 2.065877, 10.641227], [4.947939, 3.254413, 10.641039], [4.377435, 7.270449, 10.681227], [9.557867, -0.23613, 10.63106], [8.986901, 3.795535, 10.64587], [4.660851, 5.299957, 8.555403], [1.161253, 0.544285, 8.484425], [9.237327, 1.798351, 8.548179], [2.935143, 2.984854, 8.61624], [11.022097, 4.050738, 8.571985], [9.628132, -0.261536, 6.518657], [9.039724, 3.847815, 6.534595], [2.561723, 4.927603, 6.550334], [4.909334, 3.337602, 6.53437], [4.365678, 7.220844, 6.200596], [5.211679, 1.176727, 16.889029], [11.003513, 7.048704, 17.169233], [8.187895, 1.175382, 17.168146], [8.037268, 4.049535, 17.161924], [8.12576, 6.8951, 17.164418], [6.640849, 2.58358, 19.146197], [9.565357, -0.287249, 19.219097], [6.679525, 8.445452, 19.155354], [9.591095, 5.490453, 19.139395], [6.627618, -0.269361, 19.14417], [5.788489, 2.898746, 0.005597], [5.800659, 5.796082, 0.006552], [2.89406, 0.000969, 0.022287], [11.003994, 6.957038, 21.19036], [5.775125, -0.000258, 0.006221], [7.254435, 4.375204, 2.073094], [7.268459, 7.222931, 2.068793], [4.307022, 1.46775, 2.065857], [7.217727, -1.480768, 2.049393], [4.343124, 7.245965, 1.995041], [8.695756, 5.808485, 4.321487], [5.771643, 0.063524, 4.04661], [5.855191, 2.894004, 4.047557], [5.711685, 5.766864, 4.060117], [2.897765, -0.083653, 4.049609], [7.193124, 1.548783, 14.692725], [6.681695, 5.546181, 14.964483], [3.248281, 0.867597, 14.686045], [8.471118, 7.92775, 14.696771], [10.67633, 6.072028, 14.687905], [6.395814, 7.556775, 12.714607], [8.675123, 5.841767, 12.704762], [5.223956, 1.208765, 12.640383], [7.571588, -0.544146, 12.71065], [6.969257, 3.558377, 12.711012], [5.519919, -0.823992, 10.634801], [10.716232, 6.130652, 10.663374], [7.2602, 1.50213, 10.650731], [6.68072, 5.550266, 10.63197], [3.216944, 0.921197, 10.657216], [7.510169, -0.480975, 8.540191], [6.968496, 3.507136, 8.553364], [6.411146, 7.57783, 8.558156], [8.704536, 5.835772, 8.62357], [5.282297, 1.233213, 8.552449], [6.750303, 5.516606, 6.545805], [3.33373, 1.013428, 6.482237], [5.463469, -0.874456, 6.54862], [10.629458, 6.180318, 6.4931], [7.240093, 1.488609, 6.265277]]}}, {"cell": "Σ5(100) twist boundary with one Sb", "site": "interstitial, with the grains slid, 9 neighbours at 2.67–2.98 Å and the next at 3.47", "energy_from_the_grain_eV": 0.16, "k_mesh": [4, 4, 2], "energy_eV": -766887.663861616, "stress_GPa": [[-0.7101, -0.0409, -0.1446], [-0.0409, -0.5381, -0.0339], [-0.1446, -0.0339, -1.0169]], "total_site_moment_bohr_magnetons": 0.0, "start_made_by": "relaxation in the learned potential PET-OMat", "start_angstrom": {"symbols": ["Ag", "Ag", "Ag", "Ag", "Ag", "Ag", "Ag", "Ag", "Ag", "Ag", "Ag", "Ag", "Ag", "Ag", "Ag", "Ag", "Ag", "Ag", "Ag", "Ag", "Ag", "Ag", "Ag", "Ag", "Ag", "Ag", "Ag", "Ag", "Ag", "Ag", "Ag", "Ag", "Ag", "Ag", "Ag", "Ag", "Ag", "Ag", "Ag", "Ag", "Ag", "Ag", "Ag", "Ag", "Ag", "Ag", "Ag", "Ag", "Ag", "Ag", "Ag", "Ag", "Ag", "Ag", "Ag", "Ag", "Ag", "Ag", "Ag", "Ag", "Ag", "Ag", "Ag", "Ag", "Ag", "Ag", "Ag", "Ag", "Ag", "Ag", "Ag", "Ag", "Ag", "Ag", "Ag", "Ag", "Ag", "Ag", "Ag", "Ag", "Ag", "Ag", "Ag", "Ag", "Ag", "Ag", "Ag", "Ag", "Ag", "Ag", "Ag", "Ag", "Ag", "Ag", "Ag", "Ag", "Ag", "Ag", "Ag", "Ag", "Sb"], "cell": [[8.707596, -2.902532, 0.0], [2.902532, 8.707596, 0.0], [2.322026, 1.161013, 21.199068]], "positions": [[10.439853, 3.826845, 17.120157], [4.749026, 4.178509, 17.164527], [4.404129, 6.914756, 17.269056], [2.158821, 1.211467, 17.066231], [10.706096, 1.065574, 17.208936], [12.136888, 5.356368, 19.472463], [6.367617, 5.385781, 19.127674], [9.142092, 2.453898, 19.215553], [3.503122, 2.473312, 19.207867], [3.337158, 5.380988, 19.310694], [-0.29591, -0.122049, 0.13644], [8.357474, -0.148454, 0.100331], [8.292194, 2.735519, 0.132493], [4.875821, 3.91487, 21.253267], [2.578369, 5.605847, 0.10942], [1.096417, 1.342621, 2.161133], [9.789599, 1.257797, 2.138655], [9.761498, 4.225578, 2.046532], [4.004833, 4.198347, 2.13747], [6.900747, 1.274804, 2.102616], [2.626427, 2.811018, 4.224007], [2.453042, 5.704747, 4.043419], [11.288864, 5.572977, 4.057281], [8.24463, -0.212111, 4.297532], [8.335956, 2.776289, 4.082892], [4.641234, 7.511439, 14.579464], [9.797347, -0.104423, 14.811894], [9.304351, 3.947558, 14.59173], [11.701504, 2.274877, 14.855431], [5.246049, 3.355436, 14.590729], [9.646658, 1.928642, 12.651896], [3.180749, 3.147493, 12.639784], [11.345921, 4.247432, 12.614096], [4.910461, 5.42377, 12.588361], [13.065943, 6.632008, 12.611053], [11.623808, 2.237692, 10.550607], [5.250029, 3.40431, 10.562376], [4.668841, 7.4849, 10.587743], [9.903959, -0.069036, 10.563437], [9.333717, 3.980966, 10.594712], [4.976538, 5.478528, 8.587079], [1.525651, 0.775033, 8.516706], [9.594411, 1.992103, 8.494397], [3.224229, 3.072528, 8.554419], [11.347521, 4.279964, 8.529855], [9.890798, -0.060102, 6.559499], [9.435568, 4.018271, 6.349615], [2.983083, 5.060887, 6.576279], [5.279867, 3.500815, 6.607717], [4.588451, 7.43157, 6.443483], [5.290185, 1.490437, 16.794246], [11.106528, 6.693616, 17.354802], [7.96765, 0.717299, 17.113239], [7.472425, 3.484711, 16.843395], [8.728721, 5.903404, 16.545633], [6.32669, 2.464785, 19.205378], [9.336278, -0.433563, 19.306123], [6.289807, 8.296284, 19.272092], [9.239184, 5.337715, 19.240802], [6.300998, -0.467673, 19.093706], [5.424938, 2.770324, 0.06255], [5.455526, 5.650397, 0.027492], [2.576862, -0.167977, 0.051894], [10.62889, 6.867745, 21.276925], [5.431483, -0.155277, 0.054175], [6.863765, 4.246825, 2.148523], [6.881033, 7.070209, 2.147366], [3.964947, 1.310352, 2.063548], [6.892903, -1.589453, 2.120308], [4.045698, 7.075256, 2.095122], [8.428084, 5.706239, 4.212412], [5.355764, -0.111306, 4.065256], [5.485216, 2.663544, 4.086382], [5.340722, 5.587717, 4.312033], [2.531412, -0.125293, 4.101842], [7.569556, 1.730653, 14.588293], [6.852594, 5.61892, 14.587409], [3.478517, 1.153417, 14.567161], [8.909032, 8.124844, 14.67409], [11.052574, 6.23489, 14.653023], [6.717651, 7.750421, 12.607282], [9.022884, 6.041255, 12.630169], [5.539696, 1.359543, 12.573224], [7.891055, -0.358583, 12.612842], [7.286337, 3.704707, 12.559489], [5.839371, -0.662276, 10.569526], [11.066615, 6.308025, 10.574192], [7.595388, 1.674521, 10.579064], [6.999122, 5.736862, 10.575004], [3.507604, 1.084906, 10.594381], [7.88302, -0.335277, 8.583524], [7.333804, 3.683857, 8.525323], [6.694717, 7.796021, 8.518977], [9.034391, 5.976423, 8.566614], [5.547281, 1.374976, 8.540203], [6.9968, 5.75169, 6.564915], [3.638418, 1.115551, 6.359663], [5.887105, -0.743703, 6.595653], [11.081061, 6.394596, 6.589918], [7.485266, 1.631006, 6.436211], [6.840243, 7.786963, 16.555309]]}, "relaxed_by_dft_angstrom": {"symbols": ["Ag", "Ag", "Ag", "Ag", "Ag", "Ag", "Ag", "Ag", "Ag", "Ag", "Ag", "Ag", "Ag", "Ag", "Ag", "Ag", "Ag", "Ag", "Ag", "Ag", "Ag", "Ag", "Ag", "Ag", "Ag", "Ag", "Ag", "Ag", "Ag", "Ag", "Ag", "Ag", "Ag", "Ag", "Ag", "Ag", "Ag", "Ag", "Ag", "Ag", "Ag", "Ag", "Ag", "Ag", "Ag", "Ag", "Ag", "Ag", "Ag", "Ag", "Ag", "Ag", "Ag", "Ag", "Ag", "Ag", "Ag", "Ag", "Ag", "Ag", "Ag", "Ag", "Ag", "Ag", "Ag", "Ag", "Ag", "Ag", "Ag", "Ag", "Ag", "Ag", "Ag", "Ag", "Ag", "Ag", "Ag", "Ag", "Ag", "Ag", "Ag", "Ag", "Ag", "Ag", "Ag", "Ag", "Ag", "Ag", "Ag", "Ag", "Ag", "Ag", "Ag", "Ag", "Ag", "Ag", "Ag", "Ag", "Ag", "Ag", "Sb"], "cell": [[8.707596, -2.902532, 0.0], [2.902532, 8.707596, 0.0], [2.322026, 1.161013, 21.199068]], "positions": [[10.414584, 3.811475, 17.124146], [4.759058, 4.184094, 17.160187], [4.371037, 6.919999, 17.258428], [2.172789, 1.220717, 17.063017], [10.712403, 1.065858, 17.21122], [12.132776, 5.355814, 19.481286], [6.373517, 5.394106, 19.124603], [9.140306, 2.447642, 19.226097], [3.501623, 2.473595, 19.212977], [3.339015, 5.378158, 19.318417], [-0.296532, -0.117544, 0.143013], [8.355342, -0.150797, 0.104615], [8.288963, 2.731471, 0.140165], [4.879241, 3.920223, 21.255703], [2.573184, 5.605763, 0.11835], [1.10048, 1.347636, 2.164529], [9.789086, 1.259251, 2.142338], [9.758927, 4.227243, 2.05044], [4.003752, 4.197875, 2.14432], [6.894737, 1.268929, 2.103533], [2.621362, 2.813508, 4.226546], [2.451346, 5.707074, 4.04887], [11.289014, 5.580489, 4.056672], [8.247091, -0.212598, 4.301247], [8.334798, 2.767983, 4.083435], [4.645088, 7.499137, 14.575686], [9.799151, -0.09166, 14.810515], [9.313546, 3.948224, 14.584681], [11.692466, 2.265359, 14.85085], [5.243046, 3.362801, 14.586568], [9.644244, 1.929858, 12.645917], [3.177769, 3.142416, 12.635584], [11.349813, 4.247948, 12.60719], [4.911465, 5.421823, 12.577883], [13.067737, 6.629768, 12.606067], [11.622339, 2.231018, 10.548332], [5.249864, 3.403747, 10.55628], [4.669246, 7.485728, 10.582835], [9.89985, -0.069291, 10.559597], [9.339317, 3.982839, 10.591329], [4.97611, 5.479749, 8.588819], [1.523609, 0.778294, 8.513233], [9.593817, 1.990263, 8.495098], [3.224712, 3.07081, 8.552328], [11.348696, 4.276414, 8.528489], [9.891834, -0.061033, 6.558817], [9.432752, 4.011998, 6.347497], [2.983213, 5.061866, 6.575242], [5.283944, 3.499951, 6.609142], [4.589692, 7.436719, 6.437654], [5.294262, 1.49595, 16.783652], [11.123989, 6.677981, 17.344516], [7.97286, 0.704475, 17.101806], [7.483575, 3.472621, 16.845206], [8.737461, 5.899794, 16.540654], [6.3235, 2.468966, 19.210119], [9.327918, -0.435707, 19.308002], [6.290318, 8.296122, 19.29333], [9.236568, 5.340395, 19.24515], [6.294453, -0.465148, 19.088001], [5.425356, 2.771239, 0.066104], [5.455518, 5.647777, 0.04054], [2.577977, -0.164701, 0.060484], [10.624328, 6.868774, 21.280036], [5.425512, -0.159424, 0.055464], [6.865693, 4.244451, 2.155903], [6.879651, 7.067876, 2.158108], [3.966601, 1.31211, 2.066231], [6.891054, -1.591786, 2.120871], [4.042664, 7.07472, 2.100721], [8.426529, 5.701718, 4.21475], [5.359639, -0.114235, 4.067385], [5.484795, 2.664095, 4.090769], [5.342658, 5.585824, 4.315533], [2.532048, -0.12454, 4.09934], [7.569576, 1.735372, 14.585659], [6.857356, 5.628022, 14.584651], [3.477709, 1.148061, 14.568362], [8.905692, 8.128449, 14.676724], [11.063435, 6.244311, 14.644382], [6.719799, 7.752485, 12.608027], [9.027746, 6.042878, 12.623747], [5.54012, 1.364051, 12.56897], [7.888856, -0.356786, 12.606945], [7.287673, 3.70984, 12.553793], [5.837054, -0.662339, 10.56453], [11.069058, 6.308718, 10.566858], [7.594198, 1.678145, 10.575573], [7.001074, 5.740448, 10.571452], [3.506714, 1.084236, 10.589968], [7.879744, -0.333892, 8.583351], [7.333184, 3.688018, 8.530217], [6.693905, 7.796635, 8.513193], [9.036773, 5.977018, 8.563231], [5.547774, 1.374236, 8.53856], [7.001543, 5.752027, 6.563612], [3.638744, 1.11597, 6.350767], [5.885984, -0.737561, 6.593694], [11.078383, 6.392491, 6.58715], [7.491179, 1.637806, 6.438228], [6.837842, 7.777793, 16.58161]]}}], "run_times": ["r²SCAN equation of state in the DFT code (1 atoms): 14 s on 16 vCPUs (Intel Xeon).", "vibrations with the learned potential PET-OMat (108 atoms): 63 s on 16 vCPUs (Intel Xeon).", "search for sites, and vibrations, with the learned potential PET-OMat, 4 runs (88 to 108 atoms): 82 to 253 s each on 16 vCPUs (AMD EPYC, Intel Xeon).", "r²SCAN relaxation, 16 runs (88 to 108 atoms): 99 to 1,122 s each on 16 vCPUs (AMD EPYC, Intel Xeon).", "search for the boundary's structure with the learned potential PET-OMat, 3 runs (88 to 100 atoms): 48 to 56 s each on 16 vCPUs (Intel Xeon)."]}